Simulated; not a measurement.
{"material": "Mg in Ag at 750 K", "family": "solutes at the grain boundaries of a chip's metals", "design": {"metal": "Ag", "solute": "Mg", "kelvin": 750}, "subject": "A solute's segregation to high-angle grain boundaries of a metal", "method": "The DFT code: r²SCAN with PAW at 420 eV and Gaussian smearing of 0.2 eV, extrapolated to none, with spin where the host is Ni, and a starting spin on solutes that may keep one. One solute lies in a cube of 108 atoms, or at one of three high-angle boundaries in a periodic bicrystal of 88 to 100. The learned potential PET-OMat (or PET-MAD, for O and F in Ni) picks up to four sites at each, and DFT relaxes them. The boundaries' widths, the harmonic vibrations and the thermal expansion come from such a potential. White and Coghlan's isotherm combines the sites. Each energy is corrected, from DFT's stress, for the strain that the cell would release if the grain could swell or the boundary widen. The boundary's stiffness is the potential's.", "check_against_measurements": {"summary": "Fourteen pairs, eleven in Cu or Ni and one each in Al, Pt and Nb, were compared with tracer diffusion, Auger spectra, microanalysis and boundary energies (among them Divinski and co-workers' on Ag, Bi, Ge and Ni in Cu), whose methods can differ by 0.3 eV, and by 0.9 for Fe in Cu. The change between two solutes, which was tested only in Cu and Ni, was 0.28 eV off, against 0.46 for predicting no change (in Cu alone, 0.27 against 0.34), with 17 of 18 large changes in the right direction, and our values were on average 0.2 eV too strong, and up to 0.5, or 0.7 for Co in Nb, a metal that isn't offered because one of our boundaries in it is unsound. The measured values were about 0.6 of ours, so the error grows with the strength, and none stronger than −1.1 eV was checked outside Fe. In Fe, which isn't offered, ten pairs did worse than predicting no change (0.55 against 0.35). Six more pairs, whose measurements are probably only bounds, came out 0.2 to 0.7 eV stronger than those, and nothing checks a solute in Ag, the deepest site or the added volume. The clean boundaries' energies, which the reports print, failed a check against hot metals (0.92 J/m² in Cu, against 0.63).", "properties": {"free energy of segregation to the boundaries": {"bar": "missed, with an error in a change of 0.28 eV on the fourteen pairs that we picked after seeing the measurements and before calculating, which is just at the bar and beats the 0.46 of predicting no change, and of 0.47 eV, with 12 of 18 large changes in the right direction, under the rules as first written, where predicting no change gives 0.39", "least_change_taken_as_resolved": "0.55 eV"}}, "failed": {"a clean boundary's energy": "an error in a change of 0.60 in the logarithm, against a bar of 0.30 and 0.50 for predicting no change"}}, "limits": "Three ordered boundaries stand for a polycrystal's. The sites fill independently, so solutes neither attract nor repel one another, beyond their own images 7 to 10 Å away. Whether the solute would dissolve or precipitate isn't tested. A site is set aside if the boundary rebuilds around it and stays so without the solute. In the small cell one grain can slide about 1 Å towards a solute. Such sites are kept, and their number is rough. A solute with no preference comes out near −0.05 eV, since the sites that are counted can make several monolayers. A solute with spin starts from one state in each cell, and no lower one is sought. In test cells of non-magnetic metals, of which only Cu's had a grain boundary, other starts lowered none by more than 0.13 eV, except Co in Au (0.7 eV).", "values": [{"property": "volume that one dissolved atom adds", "value": 0.629, "unit": "Å³"}, {"property": "free energy of segregation to the boundaries", "value": -0.078, "unit": "eV"}, {"property": "segregation energy at the deepest site that was calculated", "value": -0.066, "unit": "eV"}], "free_energy_of_segregation_eV_by_kelvin": {"400": -0.053, "500": -0.059, "600": -0.066, "700": -0.073, "800": -0.082, "900": -0.092}, "report": "Ag is fcc here, with a = 4.105 Å and a bulk modulus of 102 GPa.\nIn the grain, Mg (in place of one Ag, 12 neighbours at 2.90 Å and the next at 4.10) changes the volume by +0.63 Å³, or +4% of one Ag atom's. The learned potential PET-OMat relaxed that cell, and r²SCAN's forces on it were too small to ask for a further step.\nThe energy to move one Mg from the grain to each site, without vibrations, so that a negative one attracts it. The learned potential PET-OMat picked and first relaxed these sites, and r²SCAN in the DFT code relaxed them further wherever its forces asked for that. A site's number names a place in that clean boundary, and is the same for every solute in this metal. Its count can take in other sites that are nearly alike.\n  Σ5(210) tilt, clean 0.58 J/m² at 0 K:\n    -0.07 eV, counted as 5.3 sites/nm² (in place of one Ag, 0.0 Å from site 3, 12 neighbours at 2.99–3.13 Å and the next at 4.02)\n    -0.05 eV, counted as 10.6 sites/nm² (in place of one Ag, 0.1 Å from site 2, 11 neighbours at 2.80–3.07 Å and the next at 3.75)\n    -0.03 eV, counted as 21.2 sites/nm² (in place of one Ag, 0.0 Å from site 4, 12 neighbours at 2.79–3.05 Å and the next at 3.95)\n    +0.21 eV, counted as 5.3 sites/nm² (interstitial, 11 neighbours at 2.58–3.36 Å and the next at 4.05)\n  Σ9(221) tilt, clean 0.45 J/m² at 0 K:\n    +0.03 eV, counted as 7.9 sites/nm² (in place of one Ag, 0.1 Å from site 3, with like sites only 2.90 Å apart, 10 neighbours at 2.72–2.96 Å and the next at 3.42)\n    +0.04 eV, counted as 7.9 sites/nm² (in place of one Ag, 0.0 Å from site 5, with like sites only 2.90 Å apart, 11 neighbours at 2.86–2.99 Å and the next at 3.48)\n    +0.04 eV, counted as 11.9 sites/nm² (in place of one Ag, 0.0 Å from site 10, with like sites only 2.90 Å apart, 12 neighbours at 2.83–2.95 Å and the next at 4.05)\n  Σ5(100) twist, clean 0.47 J/m² at 0 K:\n    -0.04 eV, counted as 4.7 sites/nm² (in place of one Ag, 0.0 Å from site 2, 12 neighbours at 3.00–3.02 Å and the next at 4.02)\n    -0.03 eV, counted as 23.7 sites/nm² (in place of one Ag, 0.0 Å from site 3, with like sites only 2.85 Å apart, 12 neighbours at 2.84–3.04 Å and the next at 4.03)\n    +0.00 eV, counted as 19.0 sites/nm² (in place of one Ag, 0.1 Å from site 1, with like sites only 2.71 Å apart, 10 neighbours at 2.69–3.03 Å and the next at 3.54)\n    +0.52 eV, counted as 9.5 sites/nm² (interstitial, 11 neighbours at 2.59–3.32 Å and the next at 4.00)\nTo the three boundaries together, at 750 K and a quarter of a monolayer, the free energy of segregation is -0.08 eV. It would be -0.10 without the vibrations and thermal expansion, which are the learned potential's, on the structures that it relaxed.", "cells": [{"cell": "clean grain", "dft_version": "0.2.0", "k_mesh": [6, 6, 6], "energy_eV": -821225.5032094361, "stress_GPa": [[0.0319, -0.0, 0.0], [-0.0, 0.0319, -0.0], [0.0, -0.0, 0.0319]], "total_site_moment_bohr_magnetons": 0.0, "start_made_by": "the ideal lattice", "start_angstrom": {"symbols": ["Ag", "Ag", "Ag", "Ag", "Ag", "Ag", "Ag", "Ag", "Ag", "Ag", "Ag", "Ag", "Ag", "Ag", "Ag", "Ag", "Ag", "Ag", "Ag", "Ag", "Ag", "Ag", "Ag", "Ag", "Ag", "Ag", "Ag", "Ag", "Ag", "Ag", "Ag", "Ag", "Ag", "Ag", "Ag", "Ag", "Ag", "Ag", "Ag", "Ag", "Ag", "Ag", "Ag", "Ag", "Ag", "Ag", "Ag", "Ag", "Ag", "Ag", "Ag", "Ag", "Ag", "Ag", "Ag", "Ag", "Ag", "Ag", "Ag", "Ag", "Ag", "Ag", "Ag", "Ag", "Ag", "Ag", "Ag", "Ag", "Ag", "Ag", "Ag", "Ag", "Ag", "Ag", "Ag", "Ag", "Ag", "Ag", "Ag", "Ag", "Ag", "Ag", "Ag", "Ag", "Ag", "Ag", "Ag", "Ag", "Ag", "Ag", "Ag", "Ag", "Ag", "Ag", "Ag", "Ag", "Ag", "Ag", "Ag", "Ag", "Ag", "Ag", "Ag", "Ag", "Ag", "Ag", "Ag", "Ag"], "cell": [[12.3144, 0.0, 0.0], [0.0, 12.3144, 0.0], [0.0, 0.0, 12.3144]], "positions": [[0.0, 0.0, 0.0], [0.0, 2.0524, 2.0524], [2.0524, 0.0, 2.0524], [2.0524, 2.0524, 0.0], [0.0, 0.0, 4.1048], [0.0, 2.0524, 6.1572], [2.0524, 0.0, 6.1572], [2.0524, 2.0524, 4.1048], [0.0, 0.0, 8.2096], [0.0, 2.0524, 10.262], [2.0524, 0.0, 10.262], [2.0524, 2.0524, 8.2096], [0.0, 4.1048, 0.0], [0.0, 6.1572, 2.0524], [2.0524, 4.1048, 2.0524], [2.0524, 6.1572, 0.0], [0.0, 4.1048, 4.1048], [0.0, 6.1572, 6.1572], [2.0524, 4.1048, 6.1572], [2.0524, 6.1572, 4.1048], [0.0, 4.1048, 8.2096], [0.0, 6.1572, 10.262], [2.0524, 4.1048, 10.262], [2.0524, 6.1572, 8.2096], [0.0, 8.2096, 0.0], [0.0, 10.262, 2.0524], [2.0524, 8.2096, 2.0524], [2.0524, 10.262, 0.0], [0.0, 8.2096, 4.1048], [0.0, 10.262, 6.1572], [2.0524, 8.2096, 6.1572], [2.0524, 10.262, 4.1048], [0.0, 8.2096, 8.2096], [0.0, 10.262, 10.262], [2.0524, 8.2096, 10.262], [2.0524, 10.262, 8.2096], [4.1048, 0.0, 0.0], [4.1048, 2.0524, 2.0524], [6.1572, 0.0, 2.0524], [6.1572, 2.0524, 0.0], [4.1048, 0.0, 4.1048], [4.1048, 2.0524, 6.1572], [6.1572, 0.0, 6.1572], [6.1572, 2.0524, 4.1048], [4.1048, 0.0, 8.2096], [4.1048, 2.0524, 10.262], [6.1572, 0.0, 10.262], [6.1572, 2.0524, 8.2096], [4.1048, 4.1048, 0.0], [4.1048, 6.1572, 2.0524], [6.1572, 4.1048, 2.0524], [6.1572, 6.1572, 0.0], [4.1048, 4.1048, 4.1048], [4.1048, 6.1572, 6.1572], [6.1572, 4.1048, 6.1572], [6.1572, 6.1572, 4.1048], [4.1048, 4.1048, 8.2096], [4.1048, 6.1572, 10.262], [6.1572, 4.1048, 10.262], [6.1572, 6.1572, 8.2096], [4.1048, 8.2096, 0.0], [4.1048, 10.262, 2.0524], [6.1572, 8.2096, 2.0524], [6.1572, 10.262, 0.0], [4.1048, 8.2096, 4.1048], [4.1048, 10.262, 6.1572], [6.1572, 8.2096, 6.1572], [6.1572, 10.262, 4.1048], [4.1048, 8.2096, 8.2096], [4.1048, 10.262, 10.262], [6.1572, 8.2096, 10.262], [6.1572, 10.262, 8.2096], [8.2096, 0.0, 0.0], [8.2096, 2.0524, 2.0524], [10.262, 0.0, 2.0524], [10.262, 2.0524, 0.0], [8.2096, 0.0, 4.1048], [8.2096, 2.0524, 6.1572], [10.262, 0.0, 6.1572], [10.262, 2.0524, 4.1048], [8.2096, 0.0, 8.2096], [8.2096, 2.0524, 10.262], [10.262, 0.0, 10.262], [10.262, 2.0524, 8.2096], [8.2096, 4.1048, 0.0], [8.2096, 6.1572, 2.0524], [10.262, 4.1048, 2.0524], [10.262, 6.1572, 0.0], [8.2096, 4.1048, 4.1048], [8.2096, 6.1572, 6.1572], [10.262, 4.1048, 6.1572], [10.262, 6.1572, 4.1048], [8.2096, 4.1048, 8.2096], [8.2096, 6.1572, 10.262], [10.262, 4.1048, 10.262], [10.262, 6.1572, 8.2096], [8.2096, 8.2096, 0.0], [8.2096, 10.262, 2.0524], [10.262, 8.2096, 2.0524], [10.262, 10.262, 0.0], [8.2096, 8.2096, 4.1048], [8.2096, 10.262, 6.1572], [10.262, 8.2096, 6.1572], [10.262, 10.262, 4.1048], [8.2096, 8.2096, 8.2096], [8.2096, 10.262, 10.262], [10.262, 8.2096, 10.262], [10.262, 10.262, 8.2096]]}, "relaxed_by_dft_angstrom": {"symbols": ["Ag", "Ag", "Ag", "Ag", "Ag", "Ag", "Ag", "Ag", "Ag", "Ag", "Ag", "Ag", "Ag", "Ag", "Ag", "Ag", "Ag", "Ag", "Ag", "Ag", "Ag", "Ag", "Ag", "Ag", "Ag", "Ag", "Ag", "Ag", "Ag", "Ag", "Ag", "Ag", "Ag", "Ag", "Ag", "Ag", "Ag", "Ag", "Ag", "Ag", "Ag", "Ag", "Ag", "Ag", "Ag", "Ag", "Ag", "Ag", "Ag", "Ag", "Ag", "Ag", "Ag", "Ag", "Ag", "Ag", "Ag", "Ag", "Ag", "Ag", "Ag", "Ag", "Ag", "Ag", "Ag", "Ag", "Ag", "Ag", "Ag", "Ag", "Ag", "Ag", "Ag", "Ag", "Ag", "Ag", "Ag", "Ag", "Ag", "Ag", "Ag", "Ag", "Ag", "Ag", "Ag", "Ag", "Ag", "Ag", "Ag", "Ag", "Ag", "Ag", "Ag", "Ag", "Ag", "Ag", "Ag", "Ag", "Ag", "Ag", "Ag", "Ag", "Ag", "Ag", "Ag", "Ag", "Ag", "Ag"], "cell": [[12.3144, 0.0, 0.0], [0.0, 12.3144, 0.0], [0.0, 0.0, 12.3144]], "positions": [[0.0, 0.0, 0.0], [0.0, 2.0524, 2.0524], [2.0524, 0.0, 2.0524], [2.0524, 2.0524, 0.0], [0.0, 0.0, 4.1048], [0.0, 2.0524, 6.1572], [2.0524, 0.0, 6.1572], [2.0524, 2.0524, 4.1048], [0.0, 0.0, 8.2096], [0.0, 2.0524, 10.262], [2.0524, 0.0, 10.262], [2.0524, 2.0524, 8.2096], [0.0, 4.1048, 0.0], [0.0, 6.1572, 2.0524], [2.0524, 4.1048, 2.0524], [2.0524, 6.1572, 0.0], [0.0, 4.1048, 4.1048], [0.0, 6.1572, 6.1572], [2.0524, 4.1048, 6.1572], [2.0524, 6.1572, 4.1048], [0.0, 4.1048, 8.2096], [0.0, 6.1572, 10.262], [2.0524, 4.1048, 10.262], [2.0524, 6.1572, 8.2096], [0.0, 8.2096, 0.0], [0.0, 10.262, 2.0524], [2.0524, 8.2096, 2.0524], [2.0524, 10.262, 0.0], [0.0, 8.2096, 4.1048], [0.0, 10.262, 6.1572], [2.0524, 8.2096, 6.1572], [2.0524, 10.262, 4.1048], [0.0, 8.2096, 8.2096], [0.0, 10.262, 10.262], [2.0524, 8.2096, 10.262], [2.0524, 10.262, 8.2096], [4.1048, 0.0, 0.0], [4.1048, 2.0524, 2.0524], [6.1572, 0.0, 2.0524], [6.1572, 2.0524, 0.0], [4.1048, 0.0, 4.1048], [4.1048, 2.0524, 6.1572], [6.1572, 0.0, 6.1572], [6.1572, 2.0524, 4.1048], [4.1048, 0.0, 8.2096], [4.1048, 2.0524, 10.262], [6.1572, 0.0, 10.262], [6.1572, 2.0524, 8.2096], [4.1048, 4.1048, 0.0], [4.1048, 6.1572, 2.0524], [6.1572, 4.1048, 2.0524], [6.1572, 6.1572, 0.0], [4.1048, 4.1048, 4.1048], [4.1048, 6.1572, 6.1572], [6.1572, 4.1048, 6.1572], [6.1572, 6.1572, 4.1048], [4.1048, 4.1048, 8.2096], [4.1048, 6.1572, 10.262], [6.1572, 4.1048, 10.262], [6.1572, 6.1572, 8.2096], [4.1048, 8.2096, 0.0], [4.1048, 10.262, 2.0524], [6.1572, 8.2096, 2.0524], [6.1572, 10.262, 0.0], [4.1048, 8.2096, 4.1048], [4.1048, 10.262, 6.1572], [6.1572, 8.2096, 6.1572], [6.1572, 10.262, 4.1048], [4.1048, 8.2096, 8.2096], [4.1048, 10.262, 10.262], [6.1572, 8.2096, 10.262], [6.1572, 10.262, 8.2096], [8.2096, 0.0, 0.0], [8.2096, 2.0524, 2.0524], [10.262, 0.0, 2.0524], [10.262, 2.0524, 0.0], [8.2096, 0.0, 4.1048], [8.2096, 2.0524, 6.1572], [10.262, 0.0, 6.1572], [10.262, 2.0524, 4.1048], [8.2096, 0.0, 8.2096], [8.2096, 2.0524, 10.262], [10.262, 0.0, 10.262], [10.262, 2.0524, 8.2096], [8.2096, 4.1048, 0.0], [8.2096, 6.1572, 2.0524], [10.262, 4.1048, 2.0524], [10.262, 6.1572, 0.0], [8.2096, 4.1048, 4.1048], [8.2096, 6.1572, 6.1572], [10.262, 4.1048, 6.1572], [10.262, 6.1572, 4.1048], [8.2096, 4.1048, 8.2096], [8.2096, 6.1572, 10.262], [10.262, 4.1048, 10.262], [10.262, 6.1572, 8.2096], [8.2096, 8.2096, 0.0], [8.2096, 10.262, 2.0524], [10.262, 8.2096, 2.0524], [10.262, 10.262, 0.0], [8.2096, 8.2096, 4.1048], [8.2096, 10.262, 6.1572], [10.262, 8.2096, 6.1572], [10.262, 10.262, 4.1048], [8.2096, 8.2096, 8.2096], [8.2096, 10.262, 10.262], [10.262, 8.2096, 10.262], [10.262, 10.262, 8.2096]]}}, {"cell": "grain with one Mg", "site": "in place of one Ag, 12 neighbours at 2.90 Å and the next at 4.10", "energy_from_the_grain_eV": 0.0, "k_mesh": [6, 6, 6], "energy_eV": -815548.4440261321, "stress_GPa": [[-0.0025, 0.0, -0.0], [0.0, -0.0025, -0.0], [-0.0, -0.0, -0.0025]], "total_site_moment_bohr_magnetons": 0.0, "start_made_by": "relaxation in the learned potential PET-OMat", "start_angstrom": {"symbols": ["Mg", "Ag", "Ag", "Ag", "Ag", "Ag", "Ag", "Ag", "Ag", "Ag", "Ag", "Ag", "Ag", "Ag", "Ag", "Ag", "Ag", "Ag", "Ag", "Ag", "Ag", "Ag", "Ag", "Ag", "Ag", "Ag", "Ag", "Ag", "Ag", "Ag", "Ag", "Ag", "Ag", "Ag", "Ag", "Ag", "Ag", "Ag", "Ag", "Ag", "Ag", "Ag", "Ag", "Ag", "Ag", "Ag", "Ag", "Ag", "Ag", "Ag", "Ag", "Ag", "Ag", "Ag", "Ag", "Ag", "Ag", "Ag", "Ag", "Ag", "Ag", "Ag", "Ag", "Ag", "Ag", "Ag", "Ag", "Ag", "Ag", "Ag", "Ag", "Ag", "Ag", "Ag", "Ag", "Ag", "Ag", "Ag", "Ag", "Ag", "Ag", "Ag", "Ag", "Ag", "Ag", "Ag", "Ag", "Ag", "Ag", "Ag", "Ag", "Ag", "Ag", "Ag", "Ag", "Ag", "Ag", "Ag", "Ag", "Ag", "Ag", "Ag", "Ag", "Ag", "Ag", "Ag", "Ag", "Ag"], "cell": [[12.3144, 0.0, 0.0], [0.0, 12.3144, 0.0], [0.0, 0.0, 12.3144]], "positions": [[0.001142, 0.002503, 0.005775], [0.001142, 2.053147, 2.056419], [2.051785, 0.002503, 2.056419], [2.051785, 2.053147, 0.005775], [0.001142, 0.002503, 4.108993], [0.001142, 2.054142, 6.162975], [2.052781, 0.002503, 6.162975], [2.054146, 2.055508, 4.110742], [0.001142, 0.002503, 8.216957], [0.001142, 2.053147, 10.269532], [2.051785, 0.002503, 10.269532], [2.054146, 2.055508, 8.215208], [0.001142, 4.105722, 0.005775], [0.001142, 6.159703, 2.057414], [2.054146, 4.10747, 2.05878], [2.052781, 6.159703, 0.005775], [0.001142, 4.110096, 4.113368], [0.001142, 6.159703, 6.162975], [2.053897, 4.107136, 6.162975], [2.053897, 6.159703, 4.110408], [0.001142, 4.110096, 8.212582], [0.001142, 6.159703, 10.268536], [2.054146, 4.10747, 10.26717], [2.053897, 6.159703, 8.215542], [0.001142, 8.213685, 0.005775], [0.001142, 10.26626, 2.056419], [2.054146, 8.211936, 2.05878], [2.051785, 10.26626, 0.005775], [0.001142, 8.20931, 4.113368], [0.001142, 10.265264, 6.162975], [2.053897, 8.21227, 6.162975], [2.054146, 10.263899, 4.110742], [0.001142, 8.20931, 8.212582], [0.001142, 10.26626, 10.269532], [2.054146, 8.211936, 10.26717], [2.054146, 10.263899, 8.215208], [4.10436, 0.002503, 0.005775], [4.106108, 2.055508, 2.05878], [6.158342, 0.002503, 2.057414], [6.158342, 2.054142, 0.005775], [4.108735, 0.002503, 4.113368], [4.105775, 2.055258, 6.162975], [6.158342, 0.002503, 6.162975], [6.158342, 2.055258, 4.110408], [4.108735, 0.002503, 8.212582], [4.106108, 2.055508, 10.26717], [6.158342, 0.002503, 10.268536], [6.158342, 2.055258, 8.215542], [4.108735, 4.110096, 0.005775], [4.105775, 6.159703, 2.05853], [6.158342, 4.107136, 2.05853], [6.158342, 6.159703, 0.005775], [4.106007, 4.107368, 4.11064], [4.105778, 6.159703, 6.162975], [6.158342, 4.10714, 6.162975], [6.158342, 6.159703, 4.110412], [4.106007, 4.107368, 8.21531], [4.105775, 6.159703, 10.26742], [6.158342, 4.107136, 10.26742], [6.158342, 6.159703, 8.215539], [4.108735, 8.20931, 0.005775], [4.106108, 10.263899, 2.05878], [6.158342, 8.21227, 2.05853], [6.158342, 10.265264, 0.005775], [4.106007, 8.212038, 4.11064], [4.105775, 10.264148, 6.162975], [6.158342, 8.212267, 6.162975], [6.158342, 10.264148, 4.110408], [4.106007, 8.212038, 8.21531], [4.106108, 10.263899, 10.26717], [6.158342, 8.21227, 10.26742], [6.158342, 10.264148, 8.215542], [8.212323, 0.002503, 0.005775], [8.210575, 2.055508, 2.05878], [10.264898, 0.002503, 2.056419], [10.264898, 2.053147, 0.005775], [8.207948, 0.002503, 4.113368], [8.210909, 2.055258, 6.162975], [10.263903, 0.002503, 6.162975], [10.262537, 2.055508, 4.110742], [8.207948, 0.002503, 8.212582], [8.210575, 2.055508, 10.26717], [10.264898, 0.002503, 10.269532], [10.262537, 2.055508, 8.215208], [8.207948, 4.110096, 0.005775], [8.210909, 6.159703, 2.05853], [10.262537, 4.10747, 2.05878], [10.263903, 6.159703, 0.005775], [8.210676, 4.107368, 4.11064], [8.210905, 6.159703, 6.162975], [10.262786, 4.107136, 6.162975], [10.262786, 6.159703, 4.110408], [8.210676, 4.107368, 8.21531], [8.210909, 6.159703, 10.26742], [10.262537, 4.10747, 10.26717], [10.262786, 6.159703, 8.215542], [8.207948, 8.20931, 0.005775], [8.210575, 10.263899, 2.05878], [10.262537, 8.211936, 2.05878], [10.264898, 10.26626, 0.005775], [8.210676, 8.212038, 4.11064], [8.210909, 10.264148, 6.162975], [10.262786, 8.21227, 6.162975], [10.262537, 10.263899, 4.110742], [8.210676, 8.212038, 8.21531], [8.210575, 10.263899, 10.26717], [10.262537, 8.211936, 10.26717], [10.262537, 10.263899, 8.215208]]}, "relaxed_by_dft_angstrom": {"symbols": ["Mg", "Ag", "Ag", "Ag", "Ag", "Ag", "Ag", "Ag", "Ag", "Ag", "Ag", "Ag", "Ag", "Ag", "Ag", "Ag", "Ag", "Ag", "Ag", "Ag", "Ag", "Ag", "Ag", "Ag", "Ag", "Ag", "Ag", "Ag", "Ag", "Ag", "Ag", "Ag", "Ag", "Ag", "Ag", "Ag", "Ag", "Ag", "Ag", "Ag", "Ag", "Ag", "Ag", "Ag", "Ag", "Ag", "Ag", "Ag", "Ag", "Ag", "Ag", "Ag", "Ag", "Ag", "Ag", "Ag", "Ag", "Ag", "Ag", "Ag", "Ag", "Ag", "Ag", "Ag", "Ag", "Ag", "Ag", "Ag", "Ag", "Ag", "Ag", "Ag", "Ag", "Ag", "Ag", "Ag", "Ag", "Ag", "Ag", "Ag", "Ag", "Ag", "Ag", "Ag", "Ag", "Ag", "Ag", "Ag", "Ag", "Ag", "Ag", "Ag", "Ag", "Ag", "Ag", "Ag", "Ag", "Ag", "Ag", "Ag", "Ag", "Ag", "Ag", "Ag", "Ag", "Ag", "Ag", "Ag"], "cell": [[12.3144, 0.0, 0.0], [0.0, 12.3144, 0.0], [0.0, 0.0, 12.3144]], "positions": [[0.001142, 0.002503, 0.005775], [0.001142, 2.053147, 2.056419], [2.051785, 0.002503, 2.056419], [2.051785, 2.053147, 0.005775], [0.001142, 0.002503, 4.108993], [0.001142, 2.054142, 6.162975], [2.052781, 0.002503, 6.162975], [2.054146, 2.055508, 4.110742], [0.001142, 0.002503, 8.216957], [0.001142, 2.053147, 10.269532], [2.051785, 0.002503, 10.269532], [2.054146, 2.055508, 8.215208], [0.001142, 4.105721, 0.005775], [0.001142, 6.159703, 2.057414], [2.054146, 4.10747, 2.05878], [2.052781, 6.159703, 0.005775], [0.001142, 4.110096, 4.113368], [0.001142, 6.159703, 6.162975], [2.053897, 4.107136, 6.162975], [2.053897, 6.159703, 4.110408], [0.001142, 4.110096, 8.212582], [0.001142, 6.159703, 10.268536], [2.054146, 4.10747, 10.26717], [2.053897, 6.159703, 8.215542], [0.001142, 8.213685, 0.005775], [0.001142, 10.26626, 2.056419], [2.054146, 8.211936, 2.05878], [2.051785, 10.26626, 0.005775], [0.001142, 8.20931, 4.113368], [0.001142, 10.265264, 6.162975], [2.053897, 8.21227, 6.162975], [2.054146, 10.263898, 4.110742], [0.001142, 8.20931, 8.212582], [0.001142, 10.26626, 10.269532], [2.054146, 8.211936, 10.26717], [2.054146, 10.263898, 8.215208], [4.10436, 0.002503, 0.005775], [4.106109, 2.055508, 2.05878], [6.158342, 0.002503, 2.057414], [6.158342, 2.054142, 0.005775], [4.108735, 0.002503, 4.113368], [4.105775, 2.055258, 6.162975], [6.158342, 0.002503, 6.162975], [6.158342, 2.055258, 4.110408], [4.108735, 0.002503, 8.212582], [4.106109, 2.055508, 10.26717], [6.158342, 0.002503, 10.268536], [6.158342, 2.055258, 8.215542], [4.108735, 4.110096, 0.005775], [4.105775, 6.159703, 2.05853], [6.158342, 4.107136, 2.05853], [6.158342, 6.159703, 0.005775], [4.106007, 4.107368, 4.11064], [4.105778, 6.159703, 6.162975], [6.158342, 4.10714, 6.162975], [6.158342, 6.159703, 4.110412], [4.106007, 4.107368, 8.21531], [4.105775, 6.159703, 10.26742], [6.158342, 4.107136, 10.26742], [6.158342, 6.159703, 8.215539], [4.108735, 8.20931, 0.005775], [4.106109, 10.263898, 2.05878], [6.158342, 8.21227, 2.05853], [6.158342, 10.265264, 0.005775], [4.106007, 8.212038, 4.11064], [4.105775, 10.264148, 6.162975], [6.158342, 8.212267, 6.162975], [6.158342, 10.264148, 4.110408], [4.106007, 8.212038, 8.21531], [4.106109, 10.263898, 10.26717], [6.158342, 8.21227, 10.26742], [6.158342, 10.264148, 8.215542], [8.212323, 0.002503, 0.005775], [8.210575, 2.055508, 2.05878], [10.264898, 0.002503, 2.056419], [10.264898, 2.053147, 0.005775], [8.207949, 0.002503, 4.113368], [8.210909, 2.055258, 6.162975], [10.263903, 0.002503, 6.162975], [10.262537, 2.055508, 4.110742], [8.207949, 0.002503, 8.212582], [8.210575, 2.055508, 10.26717], [10.264898, 0.002503, 10.269532], [10.262537, 2.055508, 8.215208], [8.207949, 4.110096, 0.005775], [8.210909, 6.159703, 2.05853], [10.262537, 4.10747, 2.05878], [10.263903, 6.159703, 0.005775], [8.210677, 4.107368, 4.11064], [8.210905, 6.159703, 6.162975], [10.262787, 4.107136, 6.162975], [10.262787, 6.159703, 4.110408], [8.210677, 4.107368, 8.21531], [8.210909, 6.159703, 10.26742], [10.262537, 4.10747, 10.26717], [10.262787, 6.159703, 8.215542], [8.207949, 8.20931, 0.005775], [8.210575, 10.263898, 2.05878], [10.262537, 8.211936, 2.05878], [10.264898, 10.26626, 0.005775], [8.210677, 8.212038, 4.11064], [8.210909, 10.264148, 6.162975], [10.262787, 8.21227, 6.162975], [10.262537, 10.263898, 4.110742], [8.210677, 8.212038, 8.21531], [8.210575, 10.263898, 10.26717], [10.262537, 8.211936, 10.26717], [10.262537, 10.263898, 8.215208]]}}, {"cell": "clean Σ5(210) tilt boundary", "dft_version": "0.2.0", "k_mesh": [4, 4, 2], "energy_eV": -669141.2362920506, "stress_GPa": [[1.3057, 0.0132, -0.051], [0.0132, 1.2014, -0.0034], [-0.051, -0.0034, -0.1308]], "total_site_moment_bohr_magnetons": 0.0, "start_made_by": "relaxation in the learned potential PET-OMat", "start_angstrom": {"symbols": ["Ag", "Ag", "Ag", "Ag", "Ag", "Ag", "Ag", "Ag", "Ag", "Ag", "Ag", "Ag", "Ag", "Ag", "Ag", "Ag", "Ag", "Ag", "Ag", "Ag", "Ag", "Ag", "Ag", "Ag", "Ag", "Ag", "Ag", "Ag", "Ag", "Ag", "Ag", "Ag", "Ag", "Ag", "Ag", "Ag", "Ag", "Ag", "Ag", "Ag", "Ag", "Ag", "Ag", "Ag", "Ag", "Ag", "Ag", "Ag", "Ag", "Ag", "Ag", "Ag", "Ag", "Ag", "Ag", "Ag", "Ag", "Ag", "Ag", "Ag", "Ag", "Ag", "Ag", "Ag", "Ag", "Ag", "Ag", "Ag", "Ag", "Ag", "Ag", "Ag", "Ag", "Ag", "Ag", "Ag", "Ag", "Ag", "Ag", "Ag", "Ag", "Ag", "Ag", "Ag", "Ag", "Ag", "Ag", "Ag"], "cell": [[8.2096, 0.0, 0.0], [0.0, 9.178612, 0.0], [-2.086607, -0.99435, 21.018016]], "positions": [[4.089024, 8.256293, 16.627989], [6.142003, 0.903099, 17.234686], [4.088238, 2.681106, 18.264628], [4.086568, -0.025591, 19.234458], [6.138613, 1.785437, 20.091038], [6.138216, -0.969937, 21.029287], [2.067226, 1.858345, 0.949521], [4.119271, 3.669373, 1.806101], [4.117601, 0.962676, 2.775931], [2.063837, 2.740683, 3.805873], [2.064415, -0.023205, 4.41257], [4.09485, 1.889257, 15.314004], [6.152598, 3.696164, 14.006377], [2.047159, 0.931087, 13.394127], [4.10083, 2.707846, 12.372194], [4.102263, 0.012988, 11.399989], [2.05052, 1.821891, 10.520279], [4.103576, 3.630794, 9.64057], [4.10501, 0.935936, 8.668365], [6.158681, 2.712695, 7.646432], [2.053241, -0.052382, 7.034182], [4.11099, 1.754525, 5.726555], [6.141424, 3.666987, 16.627989], [-0.015197, 5.492405, 17.234686], [6.140638, 7.270412, 18.264628], [6.138968, 4.563715, 19.234458], [-0.018587, 6.374743, 20.091038], [-0.018984, 3.619369, 21.029287], [4.119626, 6.447651, 0.949521], [6.171671, 8.258678, 1.806101], [6.170001, 5.551982, 2.775931], [4.116237, 7.329989, 3.805873], [4.116815, 4.566101, 4.41257], [6.14725, 6.478562, 15.314004], [-0.004602, 8.28547, 14.006377], [4.099559, 5.520393, 13.394127], [6.15323, 7.297152, 12.372194], [6.154663, 4.602294, 11.399989], [4.10292, 6.411197, 10.520279], [6.155976, 8.2201, 9.64057], [6.15741, 5.525242, 8.668365], [0.001481, 7.302001, 7.646432], [4.105641, 4.536924, 7.034182], [6.16339, 6.343831, 5.726555], [-0.015776, 8.256293, 16.627989], [2.037203, 0.903099, 17.234686], [-0.016562, 2.681106, 18.264628], [-0.018232, -0.025591, 19.234458], [2.033813, 1.785437, 20.091038], [2.033416, -0.969937, 21.029287], [6.172026, 1.858345, 0.949521], [0.014471, 3.669373, 1.806101], [0.012801, 0.962676, 2.775931], [6.168637, 2.740683, 3.805873], [6.169215, -0.023205, 4.41257], [-0.00995, 1.889257, 15.314004], [2.047798, 3.696164, 14.006377], [6.151959, 0.931087, 13.394127], [-0.00397, 2.707846, 12.372194], [-0.002537, 0.012988, 11.399989], [6.15532, 1.821891, 10.520279], [-0.001224, 3.630794, 9.64057], [0.00021, 0.935936, 8.668365], [2.053881, 2.712695, 7.646432], [6.158041, -0.052382, 7.034182], [0.00619, 1.754525, 5.726555], [2.036624, 3.666987, 16.627989], [4.089603, 5.492405, 17.234686], [2.035838, 7.270412, 18.264628], [2.034168, 4.563715, 19.234458], [4.086213, 6.374743, 20.091038], [4.085816, 3.619369, 21.029287], [0.014826, 6.447651, 0.949521], [2.066871, 8.258678, 1.806101], [2.065201, 5.551982, 2.775931], [0.011437, 7.329989, 3.805873], [0.012015, 4.566101, 4.41257], [2.04245, 6.478562, 15.314004], [4.100198, 8.28547, 14.006377], [-0.005241, 5.520393, 13.394127], [2.04843, 7.297152, 12.372194], [2.049863, 4.602294, 11.399989], [-0.00188, 6.411197, 10.520279], [2.051176, 8.2201, 9.64057], [2.05261, 5.525242, 8.668365], [4.106281, 7.302001, 7.646432], [0.000841, 4.536924, 7.034182], [2.05859, 6.343831, 5.726555]]}, "relaxed_by_dft_angstrom": {"symbols": ["Ag", "Ag", "Ag", "Ag", "Ag", "Ag", "Ag", "Ag", "Ag", "Ag", "Ag", "Ag", "Ag", "Ag", "Ag", "Ag", "Ag", "Ag", "Ag", "Ag", "Ag", "Ag", "Ag", "Ag", "Ag", "Ag", "Ag", "Ag", "Ag", "Ag", "Ag", "Ag", "Ag", "Ag", "Ag", "Ag", "Ag", "Ag", "Ag", "Ag", "Ag", "Ag", "Ag", "Ag", "Ag", "Ag", "Ag", "Ag", "Ag", "Ag", "Ag", "Ag", "Ag", "Ag", "Ag", "Ag", "Ag", "Ag", "Ag", "Ag", "Ag", "Ag", "Ag", "Ag", "Ag", "Ag", "Ag", "Ag", "Ag", "Ag", "Ag", "Ag", "Ag", "Ag", "Ag", "Ag", "Ag", "Ag", "Ag", "Ag", "Ag", "Ag", "Ag", "Ag", "Ag", "Ag", "Ag", "Ag"], "cell": [[8.2096, 0.0, 0.0], [0.0, 9.178612, 0.0], [-2.086607, -0.99435, 21.018016]], "positions": [[4.089024, 8.256293, 16.627989], [6.142003, 0.903099, 17.234686], [4.088238, 2.681106, 18.264628], [4.086568, -0.025591, 19.234458], [6.138613, 1.785437, 20.091038], [6.138216, -0.969937, 21.029287], [2.067226, 1.858345, 0.949521], [4.119271, 3.669373, 1.806101], [4.117601, 0.962676, 2.775931], [2.063837, 2.740683, 3.805873], [2.064415, -0.023205, 4.41257], [4.09485, 1.889257, 15.314004], [6.152598, 3.696164, 14.006377], [2.047159, 0.931087, 13.394127], [4.10083, 2.707846, 12.372194], [4.102263, 0.012988, 11.399989], [2.05052, 1.821891, 10.520279], [4.103576, 3.630794, 9.64057], [4.10501, 0.935936, 8.668365], [6.158681, 2.712695, 7.646432], [2.053241, -0.052382, 7.034182], [4.11099, 1.754525, 5.726555], [6.141424, 3.666987, 16.627989], [-0.015197, 5.492405, 17.234686], [6.140638, 7.270412, 18.264628], [6.138968, 4.563715, 19.234458], [-0.018587, 6.374743, 20.091038], [-0.018984, 3.619369, 21.029287], [4.119626, 6.447651, 0.949521], [6.171671, 8.258679, 1.806101], [6.170001, 5.551982, 2.775931], [4.116237, 7.329989, 3.805873], [4.116815, 4.566101, 4.41257], [6.14725, 6.478563, 15.314004], [-0.004602, 8.28547, 14.006377], [4.099559, 5.520393, 13.394127], [6.15323, 7.297152, 12.372194], [6.154663, 4.602294, 11.399989], [4.10292, 6.411197, 10.520279], [6.155976, 8.2201, 9.64057], [6.15741, 5.525242, 8.668365], [0.001481, 7.302001, 7.646432], [4.105641, 4.536924, 7.034182], [6.16339, 6.343831, 5.726555], [-0.015776, 8.256293, 16.627989], [2.037203, 0.903099, 17.234686], [-0.016562, 2.681106, 18.264628], [-0.018232, -0.025591, 19.234458], [2.033813, 1.785437, 20.091038], [2.033416, -0.969937, 21.029287], [6.172026, 1.858345, 0.949521], [0.014471, 3.669373, 1.806101], [0.012801, 0.962676, 2.775931], [6.168637, 2.740683, 3.805873], [6.169215, -0.023205, 4.41257], [-0.00995, 1.889257, 15.314004], [2.047798, 3.696164, 14.006377], [6.151959, 0.931087, 13.394127], [-0.00397, 2.707846, 12.372194], [-0.002537, 0.012988, 11.399989], [6.15532, 1.821891, 10.520279], [-0.001224, 3.630794, 9.64057], [0.00021, 0.935936, 8.668365], [2.053881, 2.712695, 7.646432], [6.158041, -0.052382, 7.034182], [0.00619, 1.754525, 5.726555], [2.036624, 3.666987, 16.627989], [4.089603, 5.492405, 17.234686], [2.035838, 7.270412, 18.264628], [2.034168, 4.563715, 19.234458], [4.086213, 6.374743, 20.091038], [4.085816, 3.619369, 21.029287], [0.014826, 6.447651, 0.949521], [2.066871, 8.258679, 1.806101], [2.065201, 5.551982, 2.775931], [0.011437, 7.329989, 3.805873], [0.012015, 4.566101, 4.41257], [2.04245, 6.478563, 15.314004], [4.100198, 8.28547, 14.006377], [-0.005241, 5.520393, 13.394127], [2.04843, 7.297152, 12.372194], [2.049863, 4.602294, 11.399989], [-0.00188, 6.411197, 10.520279], [2.051176, 8.2201, 9.64057], [2.05261, 5.525242, 8.668365], [4.106281, 7.302001, 7.646432], [0.000841, 4.536924, 7.034182], [2.05859, 6.343831, 5.726555]]}}, {"cell": "Σ5(210) tilt boundary with one Mg", "site": "in place of one Ag, 0.0 Å from site 3, 12 neighbours at 2.99–3.13 Å and the next at 4.02", "energy_from_the_grain_eV": -0.066, "k_mesh": [4, 4, 2], "energy_eV": -663464.2421280589, "stress_GPa": [[1.2391, 0.0139, -0.0404], [0.0139, 1.091, 0.0025], [-0.0404, 0.0025, -0.2468]], "total_site_moment_bohr_magnetons": 0.0, "start_made_by": "relaxation in the learned potential PET-OMat", "start_angstrom": {"symbols": ["Ag", "Ag", "Ag", "Ag", "Ag", "Ag", "Ag", "Ag", "Ag", "Ag", "Ag", "Ag", "Ag", "Ag", "Ag", "Ag", "Ag", "Ag", "Ag", "Ag", "Ag", "Ag", "Ag", "Ag", "Ag", "Ag", "Ag", "Ag", "Ag", "Ag", "Ag", "Ag", "Ag", "Ag", "Ag", "Ag", "Ag", "Ag", "Ag", "Ag", "Ag", "Ag", "Ag", "Ag", "Ag", "Ag", "Ag", "Ag", "Ag", "Ag", "Ag", "Ag", "Ag", "Ag", "Ag", "Mg", "Ag", "Ag", "Ag", "Ag", "Ag", "Ag", "Ag", "Ag", "Ag", "Ag", "Ag", "Ag", "Ag", "Ag", "Ag", "Ag", "Ag", "Ag", "Ag", "Ag", "Ag", "Ag", "Ag", "Ag", "Ag", "Ag", "Ag", "Ag", "Ag", "Ag", "Ag", "Ag"], "cell": [[8.2096, 0.0, 0.0], [0.0, 9.178612, 0.0], [-2.086607, -0.99435, 21.018016]], "positions": [[4.086574, 8.262381, 16.633689], [6.134309, 0.903727, 17.257808], [4.087213, 2.682923, 18.292231], [4.086276, -0.029058, 19.24872], [6.1397, 1.789029, 20.105756], [6.138794, -0.969249, 21.036178], [2.065991, 1.860867, 0.957756], [4.118046, 3.672473, 1.814843], [4.116959, 0.96529, 2.781943], [2.063332, 2.743869, 3.813212], [2.064078, -0.019841, 4.417397], [4.094749, 1.878526, 15.320044], [6.130114, 3.700192, 14.008846], [2.052685, 0.933845, 13.384021], [4.102688, 2.707489, 12.357658], [4.104157, 0.008805, 11.395053], [2.049127, 1.824103, 10.516923], [4.104661, 3.632418, 9.639827], [4.105147, 0.936953, 8.671323], [6.158837, 2.714817, 7.64681], [2.053798, -0.051281, 7.038112], [4.111446, 1.753982, 5.730891], [6.115239, 3.669349, 16.636743], [-0.017059, 5.479816, 17.222525], [6.142845, 7.270742, 18.270454], [6.140364, 4.567539, 19.2434], [-0.019005, 6.376445, 20.093419], [-0.019964, 3.623134, 21.039845], [4.117708, 6.450572, 0.957727], [6.170336, 8.261154, 1.812313], [6.170138, 5.556136, 2.783463], [4.115998, 7.333244, 3.814201], [4.11715, 4.569329, 4.418808], [6.141374, 6.48429, 15.319047], [-0.00266, 8.289134, 14.01113], [4.101109, 5.537561, 13.388066], [6.158686, 7.297624, 12.377383], [6.156621, 4.60484, 11.403147], [4.10454, 6.411423, 10.522675], [6.160714, 8.219756, 9.643912], [6.158874, 5.526265, 8.672915], [0.001726, 7.303146, 7.651163], [4.104954, 4.54049, 7.039059], [6.163018, 6.345921, 5.732924], [-0.017253, 8.258475, 16.635254], [2.04053, 0.90459, 17.256653], [-0.017826, 2.684603, 18.266209], [-0.019185, -0.022563, 19.242871], [2.031491, 1.788601, 20.10454], [2.031041, -0.968752, 21.036774], [6.170772, 1.859952, 0.958709], [0.013884, 3.672749, 1.81554], [0.012498, 0.965045, 2.781855], [6.168489, 2.743572, 3.812822], [6.168777, -0.019949, 4.417695], [-0.00962, 1.942161, 15.320486], [2.073754, 3.69974, 14.009894], [6.150008, 0.934398, 13.385713], [-0.002509, 2.711599, 12.381527], [-0.001322, 0.015452, 11.403282], [6.159037, 1.824052, 10.51693], [0.000194, 3.633109, 9.642685], [0.000856, 0.937636, 8.670146], [2.053889, 2.714464, 7.646137], [6.157596, -0.051442, 7.038863], [0.00656, 1.755267, 5.730621], [2.059177, 3.669718, 16.637878], [4.087505, 5.509048, 17.252576], [2.03108, 7.271176, 18.271544], [2.031436, 4.567347, 19.243106], [4.085833, 6.375132, 20.099435], [4.084702, 3.623601, 21.041678], [0.014955, 6.450799, 0.957756], [2.065946, 8.260721, 1.812056], [2.065245, 5.556284, 2.784897], [0.011122, 7.333534, 3.813435], [0.011453, 4.569668, 4.418159], [2.047306, 6.482912, 15.31898], [4.101713, 8.293309, 14.010151], [-0.004117, 5.509213, 13.418117], [2.046547, 7.297435, 12.376687], [2.05043, 4.604423, 11.403191], [-0.000379, 6.410159, 10.530955], [2.048723, 8.219688, 9.643658], [2.051423, 5.526825, 8.672973], [4.1058, 7.303664, 7.653075], [0.000607, 4.538951, 7.037915], [2.058678, 6.344756, 5.733054]]}, "relaxed_by_dft_angstrom": {"symbols": ["Ag", "Ag", "Ag", "Ag", "Ag", "Ag", "Ag", "Ag", "Ag", "Ag", "Ag", "Ag", "Ag", "Ag", "Ag", "Ag", "Ag", "Ag", "Ag", "Ag", "Ag", "Ag", "Ag", "Ag", "Ag", "Ag", "Ag", "Ag", "Ag", "Ag", "Ag", "Ag", "Ag", "Ag", "Ag", "Ag", "Ag", "Ag", "Ag", "Ag", "Ag", "Ag", "Ag", "Ag", "Ag", "Ag", "Ag", "Ag", "Ag", "Ag", "Ag", "Ag", "Ag", "Ag", "Ag", "Mg", "Ag", "Ag", "Ag", "Ag", "Ag", "Ag", "Ag", "Ag", "Ag", "Ag", "Ag", "Ag", "Ag", "Ag", "Ag", "Ag", "Ag", "Ag", "Ag", "Ag", "Ag", "Ag", "Ag", "Ag", "Ag", "Ag", "Ag", "Ag", "Ag", "Ag", "Ag", "Ag"], "cell": [[8.2096, 0.0, 0.0], [0.0, 9.178612, 0.0], [-2.086607, -0.99435, 21.018016]], "positions": [[4.08739, 8.25677, 16.632416], [6.13402, 0.89509, 17.260668], [4.086787, 2.678108, 18.295752], [4.086104, -0.032488, 19.251326], [6.140771, 1.787134, 20.108369], [6.139717, -0.969893, 21.037086], [2.066213, 1.860529, 0.963481], [4.117101, 3.674176, 1.817914], [4.117206, 0.969951, 2.786354], [2.06448, 2.755262, 3.82411], [2.064466, -0.011216, 4.420015], [4.094058, 1.858013, 15.319796], [6.126571, 3.692673, 14.012954], [2.054513, 0.926079, 13.376965], [4.102384, 2.706441, 12.352757], [4.102973, 0.007623, 11.391677], [2.049255, 1.824993, 10.509476], [4.104719, 3.634526, 9.637773], [4.104907, 0.939216, 8.664534], [6.157652, 2.722652, 7.635535], [2.051591, -0.046582, 7.034382], [4.111878, 1.77358, 5.729045], [6.113104, 3.660853, 16.636434], [-0.017103, 5.469944, 17.217601], [6.143747, 7.265014, 18.267905], [6.139085, 4.563142, 19.246187], [-0.019212, 6.373566, 20.09151], [-0.019901, 3.623442, 21.042281], [4.116671, 6.45106, 0.96302], [6.170751, 8.263096, 1.811756], [6.169793, 5.561968, 2.788901], [4.11672, 7.344259, 3.822954], [4.117681, 4.577708, 4.421416], [6.141253, 6.465089, 15.319064], [-0.002525, 8.283898, 14.015003], [4.100974, 5.530202, 13.38993], [6.159563, 7.29457, 12.377838], [6.155996, 4.602843, 11.400368], [4.104004, 6.411069, 10.521129], [6.161158, 8.220384, 9.645138], [6.159423, 5.528644, 8.668669], [0.000852, 7.310255, 7.645319], [4.104779, 4.547975, 7.033882], [6.164292, 6.362974, 5.732427], [-0.017021, 8.253598, 16.631295], [2.041002, 0.895395, 17.259979], [-0.018054, 2.684326, 18.267562], [-0.018924, -0.024122, 19.242992], [2.030301, 1.787068, 20.10847], [2.03032, -0.970238, 21.036514], [6.171056, 1.860908, 0.963908], [0.014533, 3.674068, 1.817738], [0.01311, 0.97018, 2.786542], [6.16937, 2.754469, 3.821891], [6.169365, -0.010998, 4.419289], [-0.010436, 1.921, 15.320798], [2.076942, 3.691202, 14.013131], [6.149217, 0.926882, 13.379565], [-0.002391, 2.714218, 12.379117], [-0.002006, 0.0178, 11.401783], [6.158454, 1.825104, 10.509989], [-0.000355, 3.634568, 9.641785], [5.2e-05, 0.940549, 8.666281], [2.053782, 2.722274, 7.63547], [6.158501, -0.046252, 7.033832], [0.007037, 1.772536, 5.729304], [2.062897, 3.661711, 16.636667], [4.088506, 5.500152, 17.246046], [2.029948, 7.264661, 18.267789], [2.032541, 4.563155, 19.246504], [4.085472, 6.373024, 20.098456], [4.084892, 3.623482, 21.046478], [0.01568, 6.451098, 0.963212], [2.065655, 8.262474, 1.81241], [2.065172, 5.56088, 2.790483], [0.012225, 7.344841, 3.823316], [0.011247, 4.57839, 4.421256], [2.046805, 6.46549, 15.319295], [4.102202, 8.287182, 14.012254], [-0.003204, 5.50002, 13.421091], [2.045149, 7.294396, 12.377826], [2.049906, 4.602606, 11.400671], [-0.001235, 6.409881, 10.529592], [2.047906, 8.220284, 9.645359], [2.05066, 5.528364, 8.669507], [4.105659, 7.311532, 7.647072], [0.001008, 4.544972, 7.033714], [2.059425, 6.363575, 5.732492]]}}, {"cell": "Σ5(210) tilt boundary with one Mg", "site": "in place of one Ag, 0.1 Å from site 2, 11 neighbours at 2.80–3.07 Å and the next at 3.75", "energy_from_the_grain_eV": -0.054, "k_mesh": [4, 4, 2], "energy_eV": -663464.230811831, "stress_GPa": [[1.2631, 0.0149, -0.0418], [0.0149, 1.1055, -0.0606], [-0.0418, -0.0606, -0.1518]], "total_site_moment_bohr_magnetons": 0.0, "start_made_by": "relaxation in the learned potential PET-OMat", "start_angstrom": {"symbols": ["Ag", "Ag", "Ag", "Ag", "Ag", "Ag", "Ag", "Ag", "Ag", "Ag", "Ag", "Ag", "Ag", "Ag", "Ag", "Ag", "Ag", "Ag", "Ag", "Ag", "Ag", "Ag", "Ag", "Ag", "Ag", "Ag", "Ag", "Ag", "Ag", "Ag", "Ag", "Ag", "Ag", "Ag", "Ag", "Ag", "Ag", "Ag", "Ag", "Ag", "Ag", "Ag", "Ag", "Ag", "Ag", "Ag", "Ag", "Ag", "Ag", "Ag", "Ag", "Ag", "Ag", "Ag", "Ag", "Ag", "Ag", "Mg", "Ag", "Ag", "Ag", "Ag", "Ag", "Ag", "Ag", "Ag", "Ag", "Ag", "Ag", "Ag", "Ag", "Ag", "Ag", "Ag", "Ag", "Ag", "Ag", "Ag", "Ag", "Ag", "Ag", "Ag", "Ag", "Ag", "Ag", "Ag", "Ag", "Ag"], "cell": [[8.2096, 0.0, 0.0], [0.0, 9.178612, 0.0], [-2.086607, -0.99435, 21.018016]], "positions": [[4.087506, 8.300305, 16.627156], [6.143831, 0.944268, 17.218549], [4.091471, 2.718904, 18.271638], [4.091504, 0.010149, 19.237338], [6.141253, 1.819242, 20.092145], [6.140498, -0.936005, 21.033585], [2.068326, 1.889548, 0.954645], [4.12007, 3.699545, 1.811522], [4.119776, 0.990567, 2.778793], [2.065968, 2.76724, 3.815678], [2.066229, 0.002886, 4.415046], [4.07019, 1.903487, 15.324807], [6.152834, 3.638351, 14.008597], [2.047916, 0.909565, 13.399039], [4.100689, 2.669843, 12.37959], [4.099545, -0.02176, 11.405182], [2.048607, 1.787335, 10.522884], [4.104473, 3.59589, 9.645222], [4.103522, 0.904969, 8.673294], [6.156165, 2.682334, 7.650727], [2.049441, -0.080567, 7.035625], [4.108943, 1.750446, 5.732633], [6.142597, 3.706831, 16.628228], [-0.021052, 5.532172, 17.244461], [6.142024, 7.311662, 18.267833], [6.141107, 4.599534, 19.237215], [-0.017168, 6.409546, 20.095279], [-0.017939, 3.653214, 21.034269], [4.120836, 6.479881, 0.956302], [6.17261, 8.28889, 1.809211], [6.171749, 5.580361, 2.781066], [4.117974, 7.356624, 3.815174], [4.118107, 4.593177, 4.416956], [6.148414, 6.515127, 15.315365], [0.02376, 8.248618, 14.005256], [4.105587, 5.481266, 13.405659], [6.151747, 7.270873, 12.386473], [6.153729, 4.56494, 11.407865], [4.10729, 6.374871, 10.525977], [6.15311, 8.18773, 9.644543], [6.154891, 5.491344, 8.673418], [-0.002657, 7.271646, 7.654915], [4.102061, 4.506551, 7.038071], [6.162922, 6.338338, 5.732169], [-0.012478, 8.298759, 16.626378], [2.037867, 0.940763, 17.258525], [-0.016414, 2.719102, 18.270816], [-0.018193, 0.010127, 19.236349], [2.035886, 1.820212, 20.09898], [2.034891, -0.936606, 21.029862], [6.173753, 1.89072, 0.954299], [0.015724, 3.698393, 1.810436], [0.01466, 0.990989, 2.780228], [6.169706, 2.767104, 3.816537], [6.170766, 0.003933, 4.415017], [0.013804, 1.902312, 15.324168], [2.044385, 3.679754, 14.010176], [6.14868, 0.867717, 13.471384], [-0.006344, 2.666702, 12.379246], [-0.003424, -0.022502, 11.403783], [6.153044, 1.783613, 10.539792], [-0.006517, 3.595256, 9.644005], [-0.003912, 0.903563, 8.673798], [2.050721, 2.681899, 7.6571], [6.154491, -0.081874, 7.03641], [0.005404, 1.748907, 5.732794], [2.038161, 3.710958, 16.637005], [4.098445, 5.532567, 17.242196], [2.037351, 7.303482, 18.265888], [2.037454, 4.600102, 19.243296], [4.089336, 6.410342, 20.095133], [4.088992, 3.653483, 21.034966], [0.016088, 6.479404, 0.955795], [2.068438, 8.288357, 1.809921], [2.066585, 5.580121, 2.78092], [0.012953, 7.356416, 3.815825], [0.013612, 4.592364, 4.416988], [2.04155, 6.460617, 15.32714], [4.070119, 8.245624, 14.005993], [-0.013915, 5.483329, 13.402673], [2.047574, 7.248799, 12.35855], [2.047078, 4.56704, 11.397817], [-0.010282, 6.37563, 10.524168], [2.049995, 8.182976, 9.635683], [2.04998, 5.491085, 8.673766], [4.104881, 7.271594, 7.654887], [-0.000991, 4.507541, 7.038087], [2.057874, 6.340881, 5.733691]]}, "relaxed_by_dft_angstrom": {"symbols": ["Ag", "Ag", "Ag", "Ag", "Ag", "Ag", "Ag", "Ag", "Ag", "Ag", "Ag", "Ag", "Ag", "Ag", "Ag", "Ag", "Ag", "Ag", "Ag", "Ag", "Ag", "Ag", "Ag", "Ag", "Ag", "Ag", "Ag", "Ag", "Ag", "Ag", "Ag", "Ag", "Ag", "Ag", "Ag", "Ag", "Ag", "Ag", "Ag", "Ag", "Ag", "Ag", "Ag", "Ag", "Ag", "Ag", "Ag", "Ag", "Ag", "Ag", "Ag", "Ag", "Ag", "Ag", "Ag", "Ag", "Ag", "Mg", "Ag", "Ag", "Ag", "Ag", "Ag", "Ag", "Ag", "Ag", "Ag", "Ag", "Ag", "Ag", "Ag", "Ag", "Ag", "Ag", "Ag", "Ag", "Ag", "Ag", "Ag", "Ag", "Ag", "Ag", "Ag", "Ag", "Ag", "Ag", "Ag", "Ag"], "cell": [[8.2096, 0.0, 0.0], [0.0, 9.178612, 0.0], [-2.086607, -0.99435, 21.018016]], "positions": [[4.087506, 8.300305, 16.627156], [6.143831, 0.944268, 17.218549], [4.091471, 2.718904, 18.271638], [4.091504, 0.010149, 19.237338], [6.141253, 1.819242, 20.092145], [6.140498, -0.936005, 21.033585], [2.068326, 1.889548, 0.954645], [4.12007, 3.699545, 1.811522], [4.119776, 0.990567, 2.778793], [2.065968, 2.76724, 3.815678], [2.066229, 0.002886, 4.415046], [4.07019, 1.903487, 15.324807], [6.152834, 3.638351, 14.008597], [2.047916, 0.909565, 13.399039], [4.100689, 2.669843, 12.37959], [4.099545, -0.02176, 11.405182], [2.048607, 1.787335, 10.522884], [4.104473, 3.59589, 9.645222], [4.103522, 0.904969, 8.673294], [6.156165, 2.682334, 7.650727], [2.049441, -0.080567, 7.035625], [4.108943, 1.750446, 5.732633], [6.142597, 3.706831, 16.628228], [-0.021052, 5.532172, 17.244461], [6.142024, 7.311662, 18.267833], [6.141107, 4.599534, 19.237215], [-0.017168, 6.409546, 20.095279], [-0.017939, 3.653214, 21.034269], [4.120836, 6.479881, 0.956302], [6.17261, 8.28889, 1.809211], [6.171749, 5.580361, 2.781066], [4.117974, 7.356624, 3.815174], [4.118107, 4.593177, 4.416956], [6.148414, 6.515127, 15.315365], [0.02376, 8.248618, 14.005256], [4.105587, 5.481266, 13.405659], [6.151747, 7.270873, 12.386473], [6.153729, 4.56494, 11.407865], [4.10729, 6.374871, 10.525977], [6.15311, 8.18773, 9.644543], [6.154891, 5.491344, 8.673418], [-0.002657, 7.271646, 7.654915], [4.102061, 4.506551, 7.038071], [6.162922, 6.338338, 5.732169], [-0.012478, 8.298759, 16.626378], [2.037867, 0.940763, 17.258525], [-0.016414, 2.719102, 18.270816], [-0.018193, 0.010127, 19.236349], [2.035886, 1.820212, 20.09898], [2.034891, -0.936606, 21.029862], [6.173753, 1.89072, 0.954299], [0.015724, 3.698393, 1.810436], [0.01466, 0.990989, 2.780228], [6.169706, 2.767104, 3.816537], [6.170766, 0.003933, 4.415017], [0.013804, 1.902312, 15.324168], [2.044385, 3.679754, 14.010176], [6.14868, 0.867717, 13.471384], [-0.006344, 2.666702, 12.379246], [-0.003424, -0.022502, 11.403783], [6.153044, 1.783613, 10.539792], [-0.006517, 3.595256, 9.644005], [-0.003912, 0.903563, 8.673798], [2.050721, 2.681899, 7.6571], [6.154491, -0.081874, 7.03641], [0.005404, 1.748907, 5.732794], [2.038161, 3.710958, 16.637005], [4.098445, 5.532567, 17.242196], [2.037351, 7.303482, 18.265888], [2.037454, 4.600102, 19.243296], [4.089336, 6.410342, 20.095133], [4.088992, 3.653483, 21.034966], [0.016088, 6.479404, 0.955795], [2.068438, 8.288357, 1.809921], [2.066585, 5.580121, 2.78092], [0.012953, 7.356416, 3.815825], [0.013612, 4.592364, 4.416988], [2.04155, 6.460617, 15.32714], [4.070119, 8.245624, 14.005993], [-0.013915, 5.483329, 13.402673], [2.047574, 7.248799, 12.35855], [2.047078, 4.56704, 11.397817], [-0.010282, 6.37563, 10.524168], [2.049995, 8.182976, 9.635683], [2.04998, 5.491085, 8.673766], [4.104881, 7.271594, 7.654887], [-0.000991, 4.507541, 7.038087], [2.057874, 6.340881, 5.733691]]}}, {"cell": "Σ5(210) tilt boundary with one Mg", "site": "in place of one Ag, 0.0 Å from site 4, 12 neighbours at 2.79–3.05 Å and the next at 3.95", "energy_from_the_grain_eV": -0.028, "k_mesh": [4, 4, 2], "energy_eV": -663464.2048235992, "stress_GPa": [[1.329, 0.0124, -0.0395], [0.0124, 1.123, -0.0138], [-0.0395, -0.0138, -0.1661]], "total_site_moment_bohr_magnetons": 0.0, "start_made_by": "relaxation in the learned potential PET-OMat", "start_angstrom": {"symbols": ["Ag", "Ag", "Ag", "Ag", "Ag", "Ag", "Ag", "Ag", "Mg", "Ag", "Ag", "Ag", "Ag", "Ag", "Ag", "Ag", "Ag", "Ag", "Ag", "Ag", "Ag", "Ag", "Ag", "Ag", "Ag", "Ag", "Ag", "Ag", "Ag", "Ag", "Ag", "Ag", "Ag", "Ag", "Ag", "Ag", "Ag", "Ag", "Ag", "Ag", "Ag", "Ag", "Ag", "Ag", "Ag", "Ag", "Ag", "Ag", "Ag", "Ag", "Ag", "Ag", "Ag", "Ag", "Ag", "Ag", "Ag", "Ag", "Ag", "Ag", "Ag", "Ag", "Ag", "Ag", "Ag", "Ag", "Ag", "Ag", "Ag", "Ag", "Ag", "Ag", "Ag", "Ag", "Ag", "Ag", "Ag", "Ag", "Ag", "Ag", "Ag", "Ag", "Ag", "Ag", "Ag", "Ag", "Ag", "Ag"], "cell": [[8.2096, 0.0, 0.0], [0.0, 9.178612, 0.0], [-2.086607, -0.99435, 21.018016]], "positions": [[4.086862, 8.256763, 16.633149], [6.139844, 0.903622, 17.241082], [4.085597, 2.682806, 18.269996], [4.087682, -0.025365, 19.239035], [6.137819, 1.789753, 20.092532], [6.137285, -0.970566, 21.032521], [2.066512, 1.856675, 0.95948], [4.118609, 3.661538, 1.813243], [4.116677, 0.957804, 2.785131], [2.058703, 2.737503, 3.813777], [2.072299, -0.020109, 4.416024], [4.094603, 1.890165, 15.320228], [6.15343, 3.700715, 14.011105], [2.048007, 0.935648, 13.40071], [4.102718, 2.71169, 12.377575], [4.103826, 0.017997, 11.406686], [2.051033, 1.828159, 10.526366], [4.104617, 3.636393, 9.644426], [4.105173, 0.941622, 8.678645], [6.157589, 2.721696, 7.651657], [2.052822, -0.042061, 7.039914], [4.111562, 1.751117, 5.734909], [6.139185, 3.666925, 16.632544], [-0.017682, 5.493158, 17.240768], [6.13959, 7.271341, 18.269183], [6.138715, 4.566238, 19.238818], [-0.018972, 6.376516, 20.096721], [-0.018763, 3.619908, 21.035479], [4.118823, 6.453094, 0.955545], [6.171706, 8.256342, 1.813328], [6.168588, 5.548577, 2.781107], [4.116005, 7.321238, 3.819409], [4.116943, 4.548751, 4.420279], [6.145969, 6.479297, 15.318772], [-0.002576, 8.288558, 14.01198], [4.101723, 5.525526, 13.396876], [6.15523, 7.302299, 12.377022], [6.155146, 4.608027, 11.405021], [4.104478, 6.417769, 10.52376], [6.157826, 8.227315, 9.645485], [6.157986, 5.53385, 8.67402], [0.001882, 7.311692, 7.64744], [4.10503, 4.549397, 7.041479], [6.163821, 6.347672, 5.732181], [-0.017379, 8.257875, 16.632987], [2.035577, 0.903818, 17.244044], [-0.01666, 2.682839, 18.270545], [-0.020432, -0.025305, 19.239853], [2.033344, 1.786116, 20.0979], [2.032738, -0.963558, 21.039439], [6.170549, 1.855865, 0.959673], [0.013614, 3.670925, 1.813375], [0.012344, 0.960167, 2.781604], [6.173295, 2.7379, 3.813223], [6.159939, -0.019141, 4.416062], [-0.009421, 1.890484, 15.320188], [2.051303, 3.700763, 14.011765], [6.154212, 0.935638, 13.400709], [-0.002094, 2.713266, 12.378341], [-0.001114, 0.018653, 11.405983], [6.157289, 1.828071, 10.526499], [0.000212, 3.637636, 9.646429], [0.000763, 0.943663, 8.674359], [2.054977, 2.721663, 7.650575], [6.158346, -0.042839, 7.040446], [0.006333, 1.761086, 5.736773], [2.034216, 3.668534, 16.633133], [4.087677, 5.492998, 17.242979], [2.034298, 7.270802, 18.266894], [2.033048, 4.565908, 19.240374], [4.085782, 6.375829, 20.096737], [4.083574, 3.619693, 21.034431], [0.013979, 6.440073, 0.951516], [2.064751, 8.256251, 1.81308], [2.066735, 5.549005, 2.78187], [0.010901, 7.330221, 3.805698], [0.011885, 4.576802, 4.421194], [2.04304, 6.477071, 15.317583], [4.101495, 8.28951, 14.012132], [-0.004199, 5.524163, 13.399103], [2.050034, 7.30195, 12.376369], [2.052111, 4.607797, 11.404999], [-0.00033, 6.417227, 10.525355], [2.051556, 8.227148, 9.645163], [2.052263, 5.534079, 8.673849], [4.105554, 7.312391, 7.648361], [0.000298, 4.544511, 7.04113], [2.057913, 6.346686, 5.731715]]}, "relaxed_by_dft_angstrom": {"symbols": ["Ag", "Ag", "Ag", "Ag", "Ag", "Ag", "Ag", "Ag", "Mg", "Ag", "Ag", "Ag", "Ag", "Ag", "Ag", "Ag", "Ag", "Ag", "Ag", "Ag", "Ag", "Ag", "Ag", "Ag", "Ag", "Ag", "Ag", "Ag", "Ag", "Ag", "Ag", "Ag", "Ag", "Ag", "Ag", "Ag", "Ag", "Ag", "Ag", "Ag", "Ag", "Ag", "Ag", "Ag", "Ag", "Ag", "Ag", "Ag", "Ag", "Ag", "Ag", "Ag", "Ag", "Ag", "Ag", "Ag", "Ag", "Ag", "Ag", "Ag", "Ag", "Ag", "Ag", "Ag", "Ag", "Ag", "Ag", "Ag", "Ag", "Ag", "Ag", "Ag", "Ag", "Ag", "Ag", "Ag", "Ag", "Ag", "Ag", "Ag", "Ag", "Ag", "Ag", "Ag", "Ag", "Ag", "Ag", "Ag"], "cell": [[8.2096, 0.0, 0.0], [0.0, 9.178612, 0.0], [-2.086607, -0.99435, 21.018016]], "positions": [[4.086862, 8.256763, 16.633149], [6.139844, 0.903622, 17.241082], [4.085597, 2.682806, 18.269996], [4.087682, -0.025365, 19.239035], [6.137819, 1.789753, 20.092532], [6.137285, -0.970566, 21.032521], [2.066512, 1.856675, 0.95948], [4.118609, 3.661538, 1.813243], [4.116677, 0.957804, 2.785131], [2.058703, 2.737503, 3.813777], [2.072299, -0.020109, 4.416024], [4.094603, 1.890165, 15.320228], [6.15343, 3.700715, 14.011105], [2.048007, 0.935648, 13.40071], [4.102718, 2.71169, 12.377575], [4.103826, 0.017997, 11.406686], [2.051033, 1.828159, 10.526366], [4.104617, 3.636393, 9.644426], [4.105173, 0.941622, 8.678645], [6.157589, 2.721696, 7.651657], [2.052822, -0.042061, 7.039914], [4.111562, 1.751117, 5.734909], [6.139185, 3.666925, 16.632544], [-0.017682, 5.493158, 17.240768], [6.13959, 7.271341, 18.269183], [6.138715, 4.566238, 19.238818], [-0.018972, 6.376516, 20.096721], [-0.018763, 3.619908, 21.035479], [4.118823, 6.453094, 0.955545], [6.171706, 8.256342, 1.813328], [6.168588, 5.548577, 2.781107], [4.116005, 7.321238, 3.819409], [4.116943, 4.548751, 4.420279], [6.145969, 6.479297, 15.318772], [-0.002576, 8.288558, 14.01198], [4.101723, 5.525526, 13.396876], [6.15523, 7.302299, 12.377022], [6.155146, 4.608027, 11.405021], [4.104478, 6.417769, 10.52376], [6.157826, 8.227315, 9.645485], [6.157986, 5.53385, 8.67402], [0.001882, 7.311692, 7.64744], [4.10503, 4.549397, 7.041479], [6.163821, 6.347672, 5.732181], [-0.017379, 8.257875, 16.632987], [2.035577, 0.903818, 17.244044], [-0.01666, 2.682839, 18.270545], [-0.020432, -0.025305, 19.239853], [2.033344, 1.786116, 20.0979], [2.032738, -0.963558, 21.039439], [6.170549, 1.855865, 0.959673], [0.013614, 3.670925, 1.813375], [0.012344, 0.960167, 2.781604], [6.173295, 2.7379, 3.813223], [6.159939, -0.019141, 4.416062], [-0.009421, 1.890484, 15.320188], [2.051303, 3.700763, 14.011765], [6.154212, 0.935638, 13.400709], [-0.002094, 2.713266, 12.378341], [-0.001114, 0.018653, 11.405983], [6.157289, 1.828071, 10.526499], [0.000212, 3.637636, 9.646429], [0.000763, 0.943663, 8.674359], [2.054977, 2.721663, 7.650575], [6.158346, -0.042839, 7.040446], [0.006333, 1.761086, 5.736773], [2.034216, 3.668534, 16.633133], [4.087677, 5.492998, 17.242979], [2.034298, 7.270802, 18.266894], [2.033048, 4.565908, 19.240374], [4.085782, 6.375829, 20.096737], [4.083574, 3.619693, 21.034431], [0.013979, 6.440073, 0.951516], [2.064751, 8.256251, 1.81308], [2.066735, 5.549005, 2.78187], [0.010901, 7.330221, 3.805698], [0.011885, 4.576802, 4.421194], [2.04304, 6.477071, 15.317583], [4.101495, 8.28951, 14.012132], [-0.004199, 5.524163, 13.399103], [2.050034, 7.30195, 12.376369], [2.052111, 4.607797, 11.404999], [-0.00033, 6.417227, 10.525355], [2.051556, 8.227148, 9.645163], [2.052263, 5.534079, 8.673849], [4.105554, 7.312391, 7.648361], [0.000298, 4.544511, 7.04113], [2.057913, 6.346686, 5.731715]]}}, {"cell": "Σ5(210) tilt boundary with one Mg", "site": "interstitial, 11 neighbours at 2.58–3.36 Å and the next at 4.05", "energy_from_the_grain_eV": 0.211, "k_mesh": [4, 4, 2], "energy_eV": -671067.852259437, "stress_GPa": [[0.3985, 0.0167, -0.035], [0.0167, 0.2464, 0.0029], [-0.035, 0.0029, -1.2059]], "total_site_moment_bohr_magnetons": 0.0, "start_made_by": "relaxation in the learned potential PET-OMat", "start_angstrom": {"symbols": ["Ag", "Ag", "Ag", "Ag", "Ag", "Ag", "Ag", "Ag", "Ag", "Ag", "Ag", "Ag", "Ag", "Ag", "Ag", "Ag", "Ag", "Ag", "Ag", "Ag", "Ag", "Ag", "Ag", "Ag", "Ag", "Ag", "Ag", "Ag", "Ag", "Ag", "Ag", "Ag", "Ag", "Ag", "Ag", "Ag", "Ag", "Ag", "Ag", "Ag", "Ag", "Ag", "Ag", "Ag", "Ag", "Ag", "Ag", "Ag", "Ag", "Ag", "Ag", "Ag", "Ag", "Ag", "Ag", "Ag", "Ag", "Ag", "Ag", "Ag", "Ag", "Ag", "Ag", "Ag", "Ag", "Ag", "Ag", "Ag", "Ag", "Ag", "Ag", "Ag", "Ag", "Ag", "Ag", "Ag", "Ag", "Ag", "Ag", "Ag", "Ag", "Ag", "Ag", "Ag", "Ag", "Ag", "Ag", "Ag", "Mg"], "cell": [[8.2096, 0.0, 0.0], [0.0, 9.178612, 0.0], [-2.086607, -0.99435, 21.018016]], "positions": [[4.233642, 8.210191, 16.666034], [6.144098, 0.932181, 17.330139], [4.112172, 2.696647, 18.344103], [4.123434, -0.044617, 19.298478], [6.141966, 1.785995, 20.164098], [6.143229, -0.978078, 21.083944], [2.067267, 1.871427, 1.001073], [4.121752, 3.694664, 1.870242], [4.116855, 0.980941, 2.784988], [2.068804, 2.770848, 3.845378], [2.070339, 0.001561, 4.422313], [4.111761, 1.840276, 15.31387], [6.155466, 3.695749, 14.014366], [2.050753, 0.979931, 13.01948], [4.124261, 2.747007, 12.307803], [4.141655, 0.015451, 11.340213], [2.051861, 1.870508, 10.372446], [4.106394, 3.659209, 9.609079], [4.114954, 0.961409, 8.619736], [6.15968, 2.739547, 7.596629], [2.05282, -0.043508, 7.039342], [4.117435, 1.765392, 5.712275], [6.143543, 3.641188, 16.639269], [-0.011785, 5.444156, 17.271881], [6.145597, 7.208247, 18.366692], [6.143669, 4.540689, 19.27566], [0.012012, 6.361478, 20.113062], [-0.015895, 3.637652, 21.08496], [4.121853, 6.456215, 0.973923], [6.16365, 8.269492, 1.810416], [6.173457, 5.585012, 2.806344], [4.118674, 7.360017, 3.826804], [4.120892, 4.606093, 4.436685], [6.148719, 6.379475, 15.327428], [-0.180402, 8.264661, 13.972298], [4.093796, 5.495108, 13.381956], [6.152329, 7.240406, 12.267356], [6.156578, 4.590392, 11.378745], [4.074284, 6.412686, 10.514736], [6.156577, 8.220297, 9.592092], [6.159593, 5.542262, 8.66792], [0.003989, 7.324215, 7.65237], [4.109869, 4.572377, 7.03778], [6.167852, 6.374398, 5.736012], [-0.152538, 8.21364, 16.663915], [2.037717, 0.926664, 17.595705], [-0.035157, 2.697619, 18.343484], [-0.047871, -0.044026, 19.29772], [2.038012, 1.815461, 20.227526], [2.03568, -0.964227, 21.029813], [6.178455, 1.870134, 1.002513], [0.017547, 3.689594, 1.84344], [0.021432, 0.983843, 2.797798], [6.17066, 2.772485, 3.836795], [6.170856, 0.003764, 4.397151], [-0.023222, 1.839446, 15.315865], [2.04811, 3.606014, 14.002424], [6.153581, 0.998661, 13.289152], [-0.023126, 2.746623, 12.305988], [-0.039389, 0.014894, 11.340606], [6.157116, 1.843479, 10.444139], [-0.001784, 3.66022, 9.60368], [-0.008875, 0.960071, 8.620995], [2.053763, 2.742385, 7.568601], [6.157823, -0.040443, 7.006233], [0.002998, 1.763406, 5.713638], [2.039257, 3.566321, 16.645741], [4.091839, 5.442386, 17.274518], [2.038955, 7.268969, 18.212776], [2.037957, 4.553767, 19.242807], [4.063958, 6.361244, 20.109319], [4.09024, 3.638497, 21.085676], [0.018778, 6.462673, 0.976058], [2.080744, 8.27167, 1.821868], [2.068689, 5.582323, 2.805778], [0.015958, 7.362055, 3.820001], [0.015371, 4.600031, 4.42196], [2.045336, 6.186094, 15.337432], [4.275901, 8.266857, 13.974755], [0.003081, 5.495724, 13.381311], [2.050424, 7.321277, 12.44953], [2.050413, 4.612379, 11.410822], [0.027823, 6.413556, 10.516653], [2.05226, 8.238369, 9.654503], [2.051135, 5.542537, 8.662096], [4.104077, 7.323698, 7.650168], [-0.003254, 4.572989, 7.027171], [2.057808, 6.371734, 5.735605], [2.044567, -0.246429, 15.29254]]}, "relaxed_by_dft_angstrom": {"symbols": ["Ag", "Ag", "Ag", "Ag", "Ag", "Ag", "Ag", "Ag", "Ag", "Ag", "Ag", "Ag", "Ag", "Ag", "Ag", "Ag", "Ag", "Ag", "Ag", "Ag", "Ag", "Ag", "Ag", "Ag", "Ag", "Ag", "Ag", "Ag", "Ag", "Ag", "Ag", "Ag", "Ag", "Ag", "Ag", "Ag", "Ag", "Ag", "Ag", "Ag", "Ag", "Ag", "Ag", "Ag", "Ag", "Ag", "Ag", "Ag", "Ag", "Ag", "Ag", "Ag", "Ag", "Ag", "Ag", "Ag", "Ag", "Ag", "Ag", "Ag", "Ag", "Ag", "Ag", "Ag", "Ag", "Ag", "Ag", "Ag", "Ag", "Ag", "Ag", "Ag", "Ag", "Ag", "Ag", "Ag", "Ag", "Ag", "Ag", "Ag", "Ag", "Ag", "Ag", "Ag", "Ag", "Ag", "Ag", "Ag", "Mg"], "cell": [[8.2096, 0.0, 0.0], [0.0, 9.178612, 0.0], [-2.086607, -0.99435, 21.018016]], "positions": [[4.233642, 8.210191, 16.666034], [6.144098, 0.932181, 17.330139], [4.112172, 2.696647, 18.344103], [4.123434, -0.044617, 19.298478], [6.141966, 1.785995, 20.164098], [6.143229, -0.978078, 21.083944], [2.067267, 1.871427, 1.001073], [4.121752, 3.694664, 1.870242], [4.116855, 0.980941, 2.784988], [2.068804, 2.770848, 3.845378], [2.070339, 0.001561, 4.422313], [4.111761, 1.840276, 15.31387], [6.155466, 3.695749, 14.014366], [2.050753, 0.979931, 13.01948], [4.124261, 2.747007, 12.307803], [4.141655, 0.015451, 11.340213], [2.051861, 1.870508, 10.372446], [4.106394, 3.659209, 9.609079], [4.114954, 0.961409, 8.619736], [6.15968, 2.739547, 7.596629], [2.05282, -0.043508, 7.039342], [4.117435, 1.765392, 5.712275], [6.143543, 3.641188, 16.639269], [-0.011785, 5.444156, 17.271881], [6.145597, 7.208247, 18.366692], [6.143669, 4.540689, 19.27566], [0.012012, 6.361478, 20.113062], [-0.015895, 3.637652, 21.08496], [4.121853, 6.456215, 0.973923], [6.16365, 8.269492, 1.810416], [6.173457, 5.585012, 2.806344], [4.118674, 7.360017, 3.826804], [4.120892, 4.606093, 4.436685], [6.148719, 6.379475, 15.327428], [-0.180402, 8.264661, 13.972298], [4.093796, 5.495108, 13.381956], [6.152329, 7.240406, 12.267356], [6.156578, 4.590392, 11.378745], [4.074284, 6.412686, 10.514736], [6.156577, 8.220297, 9.592092], [6.159593, 5.542262, 8.66792], [0.003989, 7.324215, 7.65237], [4.109869, 4.572377, 7.03778], [6.167852, 6.374398, 5.736012], [-0.152538, 8.21364, 16.663915], [2.037717, 0.926664, 17.595705], [-0.035157, 2.697619, 18.343484], [-0.047871, -0.044026, 19.29772], [2.038012, 1.815461, 20.227526], [2.03568, -0.964227, 21.029813], [6.178455, 1.870134, 1.002513], [0.017547, 3.689594, 1.84344], [0.021432, 0.983843, 2.797798], [6.17066, 2.772485, 3.836795], [6.170856, 0.003764, 4.397151], [-0.023222, 1.839446, 15.315865], [2.04811, 3.606014, 14.002424], [6.153581, 0.998661, 13.289152], [-0.023126, 2.746623, 12.305988], [-0.039389, 0.014894, 11.340606], [6.157116, 1.843479, 10.444139], [-0.001784, 3.66022, 9.60368], [-0.008875, 0.960071, 8.620995], [2.053763, 2.742385, 7.568601], [6.157823, -0.040443, 7.006233], [0.002998, 1.763406, 5.713638], [2.039257, 3.566321, 16.645741], [4.091839, 5.442386, 17.274518], [2.038955, 7.268969, 18.212776], [2.037957, 4.553767, 19.242807], [4.063958, 6.361244, 20.109319], [4.09024, 3.638497, 21.085676], [0.018778, 6.462673, 0.976058], [2.080744, 8.27167, 1.821868], [2.068689, 5.582323, 2.805778], [0.015958, 7.362055, 3.820001], [0.015371, 4.600031, 4.42196], [2.045336, 6.186094, 15.337432], [4.275901, 8.266857, 13.974755], [0.003081, 5.495724, 13.381311], [2.050424, 7.321277, 12.44953], [2.050413, 4.612379, 11.410822], [0.027823, 6.413556, 10.516653], [2.05226, 8.238369, 9.654503], [2.051135, 5.542537, 8.662096], [4.104077, 7.323698, 7.650168], [-0.003254, 4.572989, 7.027171], [2.057808, 6.371734, 5.735605], [2.044567, -0.246429, 15.29254]]}}, {"cell": "clean Σ9(221) tilt boundary", "dft_version": "0.2.0", "k_mesh": [4, 4, 2], "energy_eV": -729973.9654584253, "stress_GPa": [[0.9094, 0.0, -0.0], [0.0, -0.1898, 0.0012], [-0.0, 0.0012, -0.1653]], "total_site_moment_bohr_magnetons": 0.0, "start_made_by": "relaxation in the learned potential PET-OMat", "start_angstrom": {"symbols": ["Ag", "Ag", "Ag", "Ag", "Ag", "Ag", "Ag", "Ag", "Ag", "Ag", "Ag", "Ag", "Ag", "Ag", "Ag", "Ag", "Ag", "Ag", "Ag", "Ag", "Ag", "Ag", "Ag", "Ag", "Ag", "Ag", "Ag", "Ag", "Ag", "Ag", "Ag", "Ag", "Ag", "Ag", "Ag", "Ag", "Ag", "Ag", "Ag", "Ag", "Ag", "Ag", "Ag", "Ag", "Ag", "Ag", "Ag", "Ag", "Ag", "Ag", "Ag", "Ag", "Ag", "Ag", "Ag", "Ag", "Ag", "Ag", "Ag", "Ag", "Ag", "Ag", "Ag", "Ag", "Ag", "Ag", "Ag", "Ag", "Ag", "Ag", "Ag", "Ag", "Ag", "Ag", "Ag", "Ag", "Ag", "Ag", "Ag", "Ag", "Ag", "Ag", "Ag", "Ag", "Ag", "Ag", "Ag", "Ag", "Ag", "Ag", "Ag", "Ag", "Ag", "Ag", "Ag", "Ag"], "cell": [[8.707596, 0.0, -0.0], [-0.0, 8.707596, -0.0], [0.0, -0.87076, 22.539511]], "positions": [[0.721107, 5.164327, 16.982692], [2.172373, 0.85327, 18.207372], [0.721107, 3.188183, 18.85959], [2.172373, 5.669962, 19.395938], [0.721107, -0.659623, 20.12996], [2.172373, 1.745143, 20.911504], [0.721107, 4.210205, 21.51801], [2.172373, 6.636723, 22.15543], [0.721107, 1.18628, 0.41057], [2.172373, 3.612797, 1.04799], [0.721107, 6.07786, 1.654497], [2.172373, 8.482626, 2.43604], [0.721107, 2.153041, 3.170062], [2.172373, 4.634819, 3.706411], [0.721107, 6.969732, 4.358628], [2.172373, 2.658675, 5.583309], [2.172373, 7.520952, 16.382705], [0.721107, 1.277627, 15.784224], [2.172373, 3.648886, 15.05628], [0.721107, 6.07953, 14.312937], [2.172373, -0.187838, 13.683051], [0.721107, 2.218915, 13.018023], [2.172373, 4.634779, 12.289835], [0.721107, 7.057175, 11.613167], [2.172373, 0.765828, 10.952833], [0.721107, 3.188224, 10.276165], [2.172373, 5.604088, 9.547977], [0.721107, 8.010841, 8.882949], [2.172373, 1.743473, 8.253064], [0.721107, 4.174116, 7.50972], [2.172373, 6.545376, 6.781776], [0.721107, 0.302051, 6.183296], [3.623639, 5.164327, 16.982692], [5.074905, 0.85327, 18.207372], [3.623639, 3.188183, 18.85959], [5.074905, 5.669962, 19.395938], [3.623639, -0.659623, 20.12996], [5.074905, 1.745143, 20.911504], [3.623639, 4.210205, 21.51801], [5.074905, 6.636723, 22.15543], [3.623639, 1.18628, 0.41057], [5.074905, 3.612797, 1.04799], [3.623639, 6.07786, 1.654497], [5.074905, 8.482626, 2.43604], [3.623639, 2.153041, 3.170062], [5.074905, 4.634819, 3.706411], [3.623639, 6.969732, 4.358628], [5.074905, 2.658675, 5.583309], [5.074905, 7.520952, 16.382705], [3.623639, 1.277627, 15.784224], [5.074905, 3.648886, 15.05628], [3.623639, 6.07953, 14.312937], [5.074905, -0.187838, 13.683051], [3.623639, 2.218915, 13.018023], [5.074905, 4.634779, 12.289835], [3.623639, 7.057175, 11.613167], [5.074905, 0.765828, 10.952833], [3.623639, 3.188224, 10.276165], [5.074905, 5.604088, 9.547977], [3.623639, 8.010841, 8.882949], [5.074905, 1.743473, 8.253064], [3.623639, 4.174116, 7.50972], [5.074905, 6.545376, 6.781776], [3.623639, 0.302051, 6.183296], [6.526171, 5.164327, 16.982692], [7.977437, 0.85327, 18.207372], [6.526171, 3.188183, 18.85959], [7.977437, 5.669962, 19.395938], [6.526171, -0.659623, 20.12996], [7.977437, 1.745143, 20.911504], [6.526171, 4.210205, 21.51801], [7.977437, 6.636723, 22.15543], [6.526171, 1.18628, 0.41057], [7.977437, 3.612797, 1.04799], [6.526171, 6.07786, 1.654497], [7.977437, 8.482626, 2.43604], [6.526171, 2.153041, 3.170062], [7.977437, 4.634819, 3.706411], [6.526171, 6.969732, 4.358628], [7.977437, 2.658675, 5.583309], [7.977437, 7.520952, 16.382705], [6.526171, 1.277627, 15.784224], [7.977437, 3.648886, 15.05628], [6.526171, 6.07953, 14.312937], [7.977437, -0.187838, 13.683051], [6.526171, 2.218915, 13.018023], [7.977437, 4.634779, 12.289835], [6.526171, 7.057175, 11.613167], [7.977437, 0.765828, 10.952833], [6.526171, 3.188224, 10.276165], [7.977437, 5.604088, 9.547977], [6.526171, 8.010841, 8.882949], [7.977437, 1.743473, 8.253064], [6.526171, 4.174116, 7.50972], [7.977437, 6.545376, 6.781776], [6.526171, 0.302051, 6.183296]]}, "relaxed_by_dft_angstrom": {"symbols": ["Ag", "Ag", "Ag", "Ag", "Ag", "Ag", "Ag", "Ag", "Ag", "Ag", "Ag", "Ag", "Ag", "Ag", "Ag", "Ag", "Ag", "Ag", "Ag", "Ag", "Ag", "Ag", "Ag", "Ag", "Ag", "Ag", "Ag", "Ag", "Ag", "Ag", "Ag", "Ag", "Ag", "Ag", "Ag", "Ag", "Ag", "Ag", "Ag", "Ag", "Ag", "Ag", "Ag", "Ag", "Ag", "Ag", "Ag", "Ag", "Ag", "Ag", "Ag", "Ag", "Ag", "Ag", "Ag", "Ag", "Ag", "Ag", "Ag", "Ag", "Ag", "Ag", "Ag", "Ag", "Ag", "Ag", "Ag", "Ag", "Ag", "Ag", "Ag", "Ag", "Ag", "Ag", "Ag", "Ag", "Ag", "Ag", "Ag", "Ag", "Ag", "Ag", "Ag", "Ag", "Ag", "Ag", "Ag", "Ag", "Ag", "Ag", "Ag", "Ag", "Ag", "Ag", "Ag", "Ag"], "cell": [[8.707596, 0.0, 0.0], [0.0, 8.707596, 0.0], [0.0, -0.87076, 22.539511]], "positions": [[0.721107, 5.164327, 16.982692], [2.172373, 0.85327, 18.207372], [0.721107, 3.188183, 18.85959], [2.172373, 5.669962, 19.395938], [0.721107, -0.659623, 20.12996], [2.172373, 1.745143, 20.911504], [0.721107, 4.210205, 21.51801], [2.172373, 6.636723, 22.15543], [0.721107, 1.18628, 0.41057], [2.172373, 3.612797, 1.04799], [0.721107, 6.07786, 1.654497], [2.172373, 8.482626, 2.43604], [0.721107, 2.153041, 3.170062], [2.172373, 4.634819, 3.706411], [0.721107, 6.969732, 4.358628], [2.172373, 2.658675, 5.583309], [2.172373, 7.520952, 16.382705], [0.721107, 1.277627, 15.784224], [2.172373, 3.648886, 15.05628], [0.721107, 6.07953, 14.312937], [2.172373, -0.187838, 13.683051], [0.721107, 2.218915, 13.018023], [2.172373, 4.634779, 12.289835], [0.721107, 7.057175, 11.613167], [2.172373, 0.765828, 10.952833], [0.721107, 3.188224, 10.276165], [2.172373, 5.604088, 9.547977], [0.721107, 8.010841, 8.882949], [2.172373, 1.743473, 8.253064], [0.721107, 4.174116, 7.50972], [2.172373, 6.545376, 6.781776], [0.721107, 0.302051, 6.183296], [3.623639, 5.164327, 16.982692], [5.074905, 0.85327, 18.207372], [3.623639, 3.188183, 18.85959], [5.074905, 5.669962, 19.395938], [3.623639, -0.659623, 20.12996], [5.074905, 1.745143, 20.911504], [3.623639, 4.210205, 21.51801], [5.074905, 6.636723, 22.15543], [3.623639, 1.18628, 0.41057], [5.074905, 3.612797, 1.04799], [3.623639, 6.07786, 1.654497], [5.074905, 8.482626, 2.43604], [3.623639, 2.153041, 3.170062], [5.074905, 4.634819, 3.706411], [3.623639, 6.969732, 4.358628], [5.074905, 2.658675, 5.583309], [5.074905, 7.520952, 16.382705], [3.623639, 1.277627, 15.784224], [5.074905, 3.648886, 15.05628], [3.623639, 6.07953, 14.312937], [5.074905, -0.187838, 13.683051], [3.623639, 2.218915, 13.018023], [5.074905, 4.634779, 12.289835], [3.623639, 7.057175, 11.613167], [5.074905, 0.765828, 10.952833], [3.623639, 3.188224, 10.276165], [5.074905, 5.604088, 9.547977], [3.623639, 8.010841, 8.882949], [5.074905, 1.743473, 8.253064], [3.623639, 4.174116, 7.50972], [5.074905, 6.545376, 6.781776], [3.623639, 0.302051, 6.183296], [6.526171, 5.164327, 16.982692], [7.977437, 0.85327, 18.207372], [6.526171, 3.188183, 18.85959], [7.977437, 5.669962, 19.395938], [6.526171, -0.659623, 20.12996], [7.977437, 1.745143, 20.911504], [6.526171, 4.210205, 21.51801], [7.977437, 6.636723, 22.15543], [6.526171, 1.18628, 0.41057], [7.977437, 3.612797, 1.04799], [6.526171, 6.07786, 1.654497], [7.977437, 8.482626, 2.43604], [6.526171, 2.153041, 3.170062], [7.977437, 4.634819, 3.706411], [6.526171, 6.969732, 4.358628], [7.977437, 2.658675, 5.583309], [7.977437, 7.520952, 16.382705], [6.526171, 1.277627, 15.784224], [7.977437, 3.648886, 15.05628], [6.526171, 6.07953, 14.312937], [7.977437, -0.187838, 13.683051], [6.526171, 2.218915, 13.018023], [7.977437, 4.634779, 12.289835], [6.526171, 7.057175, 11.613167], [7.977437, 0.765828, 10.952833], [6.526171, 3.188224, 10.276165], [7.977437, 5.604088, 9.547977], [6.526171, 8.010841, 8.882949], [7.977437, 1.743473, 8.253064], [6.526171, 4.174116, 7.50972], [7.977437, 6.545376, 6.781776], [6.526171, 0.302051, 6.183296]]}}, {"cell": "Σ9(221) tilt boundary with one Mg", "site": "in place of one Ag, 0.1 Å from site 3, with like sites only 2.90 Å apart, 10 neighbours at 2.72–2.96 Å and the next at 3.42", "energy_from_the_grain_eV": 0.025, "k_mesh": [4, 4, 2], "energy_eV": -724296.8809827215, "stress_GPa": [[0.8882, -0.0, -0.0], [-0.0, -0.2558, 0.0021], [-0.0, 0.0021, -0.1666]], "total_site_moment_bohr_magnetons": 0.0, "start_made_by": "relaxation in the learned potential PET-OMat", "start_angstrom": {"symbols": ["Ag", "Ag", "Ag", "Ag", "Ag", "Ag", "Ag", "Ag", "Ag", "Ag", "Ag", "Ag", "Ag", "Ag", "Ag", "Ag", "Ag", "Ag", "Ag", "Ag", "Ag", "Ag", "Ag", "Ag", "Ag", "Ag", "Ag", "Ag", "Ag", "Ag", "Ag", "Ag", "Ag", "Ag", "Ag", "Ag", "Ag", "Ag", "Ag", "Ag", "Ag", "Ag", "Ag", "Ag", "Ag", "Ag", "Ag", "Ag", "Ag", "Ag", "Ag", "Ag", "Ag", "Ag", "Ag", "Ag", "Ag", "Ag", "Ag", "Ag", "Ag", "Ag", "Ag", "Mg", "Ag", "Ag", "Ag", "Ag", "Ag", "Ag", "Ag", "Ag", "Ag", "Ag", "Ag", "Ag", "Ag", "Ag", "Ag", "Ag", "Ag", "Ag", "Ag", "Ag", "Ag", "Ag", "Ag", "Ag", "Ag", "Ag", "Ag", "Ag", "Ag", "Ag", "Ag", "Ag"], "cell": [[8.707596, 0.0, 0.0], [0.0, 8.707596, 0.0], [0.0, -0.87076, 22.539511]], "positions": [[0.722414, 5.163829, 16.987553], [2.173491, 0.856254, 18.212933], [0.722029, 3.190376, 18.868864], [2.172706, 5.672437, 19.400796], [0.722054, -0.657354, 20.13684], [2.173353, 1.743265, 20.919286], [0.721142, 4.211304, 21.523972], [2.172783, 6.639259, 22.162345], [0.72384, 1.183427, 0.424935], [2.173165, 3.610112, 1.049534], [0.721452, 6.080877, 1.658943], [2.179141, 8.481086, 2.460354], [0.719321, 2.144572, 3.184994], [2.16571, 4.62684, 3.693123], [0.725176, 6.968092, 4.369848], [2.168585, 2.681905, 5.59613], [2.173186, 7.523249, 16.387418], [0.722255, 1.280299, 15.789527], [2.173481, 3.652342, 15.058362], [0.722506, 6.08422, 14.318619], [2.173468, -0.182118, 13.686174], [0.722646, 2.223549, 13.021236], [2.174042, 4.641023, 12.292236], [0.722093, 7.066242, 11.619527], [2.174273, 0.772805, 10.952369], [0.722597, 3.195684, 10.282081], [2.174925, 5.616684, 9.555927], [0.722429, 8.019745, 8.884284], [2.178935, 1.740713, 8.24268], [0.719836, 4.186089, 7.529245], [2.177833, 6.564434, 6.788475], [0.720856, 0.314741, 6.178578], [3.624583, 5.165174, 16.98841], [5.075675, 0.856254, 18.212933], [3.624583, 3.189873, 18.867699], [5.076461, 5.672437, 19.400796], [3.624583, -0.658486, 20.136284], [5.075813, 1.743265, 20.919286], [3.624583, 4.211999, 21.520618], [5.076384, 6.639259, 22.162345], [3.624583, 1.184045, 0.424361], [5.076001, 3.610112, 1.049534], [3.624583, 6.077778, 1.652258], [5.070026, 8.481086, 2.460354], [3.624583, 2.150966, 3.190597], [5.083456, 4.62684, 3.693123], [3.624583, 6.932998, 4.371062], [5.080581, 2.681905, 5.59613], [5.07598, 7.523249, 16.387418], [3.624583, 1.279945, 15.787779], [5.075685, 3.652342, 15.058362], [3.624583, 6.083142, 14.319556], [5.075698, -0.182118, 13.686174], [3.624583, 2.224201, 13.019018], [5.075124, 4.641023, 12.292236], [3.624583, 7.064991, 11.620715], [5.074893, 0.772805, 10.952369], [3.624583, 3.193412, 10.274757], [5.074241, 5.616684, 9.555927], [3.624583, 8.026138, 8.870154], [5.070231, 1.740713, 8.24268], [3.624583, 4.18916, 7.519731], [5.071333, 6.564434, 6.788475], [3.624583, 0.328484, 6.089162], [6.526752, 5.163829, 16.987553], [7.978381, 0.85707, 18.21365], [6.527138, 3.190376, 18.868864], [7.978381, 5.674084, 19.399484], [6.527112, -0.657354, 20.13684], [7.978381, 1.74348, 20.921736], [6.528024, 4.211304, 21.523972], [7.978381, 6.638725, 22.160923], [6.525326, 1.183427, 0.424935], [7.978381, 3.609845, 1.057346], [6.527715, 6.080877, 1.658943], [7.978381, 8.477387, 2.445388], [6.529846, 2.144572, 3.184994], [7.978381, 4.637105, 3.709601], [6.52399, 6.968092, 4.369848], [7.978381, 2.679167, 5.597404], [7.978381, 7.522093, 16.390661], [6.526911, 1.280299, 15.789527], [7.978381, 3.651783, 15.059009], [6.52666, 6.08422, 14.318619], [7.978381, -0.181975, 13.690182], [6.52652, 2.223549, 13.021236], [7.978381, 4.641797, 12.297045], [6.527073, 7.066242, 11.619527], [7.978381, 0.772696, 10.956213], [6.526569, 3.195684, 10.282081], [7.978381, 5.617056, 9.560624], [6.526737, 8.019745, 8.884284], [7.978381, 1.750774, 8.260374], [6.52933, 4.186089, 7.529245], [7.978381, 6.551315, 6.790612], [6.52831, 0.314741, 6.178578]]}, "relaxed_by_dft_angstrom": {"symbols": ["Ag", "Ag", "Ag", "Ag", "Ag", "Ag", "Ag", "Ag", "Ag", "Ag", "Ag", "Ag", "Ag", "Ag", "Ag", "Ag", "Ag", "Ag", "Ag", "Ag", "Ag", "Ag", "Ag", "Ag", "Ag", "Ag", "Ag", "Ag", "Ag", "Ag", "Ag", "Ag", "Ag", "Ag", "Ag", "Ag", "Ag", "Ag", "Ag", "Ag", "Ag", "Ag", "Ag", "Ag", "Ag", "Ag", "Ag", "Ag", "Ag", "Ag", "Ag", "Ag", "Ag", "Ag", "Ag", "Ag", "Ag", "Ag", "Ag", "Ag", "Ag", "Ag", "Ag", "Mg", "Ag", "Ag", "Ag", "Ag", "Ag", "Ag", "Ag", "Ag", "Ag", "Ag", "Ag", "Ag", "Ag", "Ag", "Ag", "Ag", "Ag", "Ag", "Ag", "Ag", "Ag", "Ag", "Ag", "Ag", "Ag", "Ag", "Ag", "Ag", "Ag", "Ag", "Ag", "Ag"], "cell": [[8.707596, 0.0, 0.0], [0.0, 8.707596, 0.0], [0.0, -0.87076, 22.539511]], "positions": [[0.722414, 5.163829, 16.987553], [2.173491, 0.856254, 18.212933], [0.722029, 3.190376, 18.868864], [2.172706, 5.672437, 19.400796], [0.722054, -0.657354, 20.13684], [2.173353, 1.743265, 20.919286], [0.721142, 4.211304, 21.523972], [2.172783, 6.639259, 22.162345], [0.72384, 1.183427, 0.424935], [2.173165, 3.610112, 1.049534], [0.721452, 6.080877, 1.658943], [2.179141, 8.481086, 2.460354], [0.719321, 2.144572, 3.184994], [2.16571, 4.62684, 3.693123], [0.725176, 6.968092, 4.369848], [2.168585, 2.681905, 5.59613], [2.173186, 7.523249, 16.387418], [0.722255, 1.280299, 15.789527], [2.173481, 3.652342, 15.058362], [0.722506, 6.08422, 14.318619], [2.173468, -0.182118, 13.686174], [0.722646, 2.223549, 13.021236], [2.174042, 4.641023, 12.292236], [0.722093, 7.066242, 11.619527], [2.174273, 0.772805, 10.952369], [0.722597, 3.195684, 10.282081], [2.174925, 5.616684, 9.555927], [0.722429, 8.019745, 8.884284], [2.178935, 1.740713, 8.24268], [0.719836, 4.186089, 7.529245], [2.177833, 6.564434, 6.788475], [0.720856, 0.314741, 6.178578], [3.624583, 5.165174, 16.98841], [5.075675, 0.856254, 18.212933], [3.624583, 3.189873, 18.867699], [5.076461, 5.672437, 19.400796], [3.624583, -0.658486, 20.136284], [5.075813, 1.743265, 20.919286], [3.624583, 4.211999, 21.520618], [5.076384, 6.639259, 22.162345], [3.624583, 1.184045, 0.424361], [5.076001, 3.610112, 1.049534], [3.624583, 6.077778, 1.652258], [5.070026, 8.481086, 2.460354], [3.624583, 2.150966, 3.190597], [5.083456, 4.62684, 3.693123], [3.624583, 6.932998, 4.371062], [5.080581, 2.681905, 5.59613], [5.07598, 7.523249, 16.387418], [3.624583, 1.279945, 15.787779], [5.075685, 3.652342, 15.058362], [3.624583, 6.083142, 14.319556], [5.075698, -0.182118, 13.686174], [3.624583, 2.224201, 13.019018], [5.075124, 4.641023, 12.292236], [3.624583, 7.064991, 11.620715], [5.074893, 0.772805, 10.952369], [3.624583, 3.193412, 10.274757], [5.074241, 5.616684, 9.555927], [3.624583, 8.026138, 8.870154], [5.070231, 1.740713, 8.24268], [3.624583, 4.18916, 7.519731], [5.071333, 6.564434, 6.788475], [3.624583, 0.328484, 6.089162], [6.526752, 5.163829, 16.987553], [7.978381, 0.85707, 18.21365], [6.527138, 3.190376, 18.868864], [7.978381, 5.674084, 19.399484], [6.527112, -0.657354, 20.13684], [7.978381, 1.74348, 20.921736], [6.528024, 4.211304, 21.523972], [7.978381, 6.638725, 22.160923], [6.525326, 1.183427, 0.424935], [7.978381, 3.609845, 1.057346], [6.527715, 6.080877, 1.658943], [7.978381, 8.477387, 2.445388], [6.529846, 2.144572, 3.184994], [7.978381, 4.637105, 3.709601], [6.52399, 6.968092, 4.369848], [7.978381, 2.679167, 5.597404], [7.978381, 7.522093, 16.390661], [6.526911, 1.280299, 15.789527], [7.978381, 3.651783, 15.059009], [6.52666, 6.08422, 14.318619], [7.978381, -0.181975, 13.690182], [6.52652, 2.223549, 13.021236], [7.978381, 4.641797, 12.297045], [6.527073, 7.066242, 11.619527], [7.978381, 0.772696, 10.956213], [6.526569, 3.195684, 10.282081], [7.978381, 5.617056, 9.560624], [6.526737, 8.019745, 8.884284], [7.978381, 1.750774, 8.260374], [6.52933, 4.186089, 7.529245], [7.978381, 6.551315, 6.790612], [6.52831, 0.314741, 6.178578]]}}, {"cell": "Σ9(221) tilt boundary with one Mg", "site": "in place of one Ag, 0.0 Å from site 5, with like sites only 2.90 Å apart, 11 neighbours at 2.86–2.99 Å and the next at 3.48", "energy_from_the_grain_eV": 0.038, "k_mesh": [4, 4, 2], "energy_eV": -724296.8680174291, "stress_GPa": [[0.9021, -0.0, -0.0], [-0.0, -0.2725, -0.0021], [-0.0, -0.0021, -0.2213]], "total_site_moment_bohr_magnetons": 0.0, "start_made_by": "relaxation in the learned potential PET-OMat", "start_angstrom": {"symbols": ["Ag", "Ag", "Ag", "Mg", "Ag", "Ag", "Ag", "Ag", "Ag", "Ag", "Ag", "Ag", "Ag", "Ag", "Ag", "Ag", "Ag", "Ag", "Ag", "Ag", "Ag", "Ag", "Ag", "Ag", "Ag", "Ag", "Ag", "Ag", "Ag", "Ag", "Ag", "Ag", "Ag", "Ag", "Ag", "Ag", "Ag", "Ag", "Ag", "Ag", "Ag", "Ag", "Ag", "Ag", "Ag", "Ag", "Ag", "Ag", "Ag", "Ag", "Ag", "Ag", "Ag", "Ag", "Ag", "Ag", "Ag", "Ag", "Ag", "Ag", "Ag", "Ag", "Ag", "Ag", "Ag", "Ag", "Ag", "Ag", "Ag", "Ag", "Ag", "Ag", "Ag", "Ag", "Ag", "Ag", "Ag", "Ag", "Ag", "Ag", "Ag", "Ag", "Ag", "Ag", "Ag", "Ag", "Ag", "Ag", "Ag", "Ag", "Ag", "Ag", "Ag", "Ag", "Ag", "Ag"], "cell": [[8.707596, 0.0, 0.0], [0.0, 8.707596, 0.0], [0.0, -0.87076, 22.539511]], "positions": [[0.7222, 5.155267, 16.980453], [2.173317, 0.852901, 18.213814], [0.724085, 3.196182, 18.865751], [2.173317, 5.713862, 19.375503], [0.720886, -0.641374, 20.143554], [2.173317, 1.7616, 20.918856], [0.724624, 4.221577, 21.519578], [2.173317, 6.645596, 22.152344], [0.7224, 1.198673, 0.419567], [2.173317, 3.622487, 1.056973], [0.722461, 6.086905, 1.658578], [2.173317, 8.490844, 2.442482], [0.721493, 2.157619, 3.179272], [2.173317, 4.641245, 3.711679], [0.72136, 6.977005, 4.362031], [2.173317, 2.66691, 5.590618], [2.173317, 7.515528, 16.394435], [0.721643, 1.274634, 15.790452], [2.173317, 3.642295, 15.057414], [0.722158, 6.077713, 14.317023], [2.173317, -0.188909, 13.690663], [0.721769, 2.215106, 13.021291], [2.173317, 4.633309, 12.295407], [0.72216, 7.05725, 11.619144], [2.173317, 0.7648, 10.957009], [0.721618, 3.188657, 10.28153], [2.173317, 5.606593, 9.554853], [0.722094, 8.012286, 8.886304], [2.173317, 1.74567, 8.257489], [0.72211, 4.178314, 7.518026], [2.173317, 6.54907, 6.785132], [0.722022, 0.308115, 6.186068], [3.624434, 5.155267, 16.980453], [5.078324, 0.857943, 18.212925], [3.62255, 3.196182, 18.865751], [5.067041, 5.681067, 19.392669], [3.625748, -0.641374, 20.143554], [5.079523, 1.760183, 20.919949], [3.62201, 4.221577, 21.519578], [5.074555, 6.643934, 22.156475], [3.624234, 1.198673, 0.419567], [5.077884, 3.619472, 1.057958], [3.624173, 6.086905, 1.658578], [5.076119, 8.488181, 2.436824], [3.625141, 2.157619, 3.179272], [5.075629, 4.640997, 3.711777], [3.625274, 6.977005, 4.362031], [5.075803, 2.667028, 5.590827], [5.074408, 7.516661, 16.397813], [3.624991, 1.274634, 15.790452], [5.078785, 3.641001, 15.053749], [3.624476, 6.077713, 14.317023], [5.075611, -0.191916, 13.691719], [3.624865, 2.215106, 13.021291], [5.076006, 4.634063, 12.295227], [3.624475, 7.05725, 11.619144], [5.07543, 0.763931, 10.956803], [3.625017, 3.188657, 10.28153], [5.075667, 5.606726, 9.554497], [3.624541, 8.012286, 8.886304], [5.076161, 1.745731, 8.258199], [3.624524, 4.178314, 7.518026], [5.075725, 6.549066, 6.785419], [3.624612, 0.308115, 6.186068], [6.527115, 5.157877, 16.982756], [7.975906, 0.857943, 18.212925], [6.527115, 3.194297, 18.86667], [7.987189, 5.681067, 19.392669], [6.527115, -0.65106, 20.134424], [7.974707, 1.760183, 20.919949], [6.527115, 4.222631, 21.522801], [7.979675, 6.643934, 22.156475], [6.527115, 1.193377, 0.413817], [7.976346, 3.619472, 1.057958], [6.527115, 6.084385, 1.658247], [7.978111, 8.488181, 2.436824], [6.527115, 2.154569, 3.180275], [7.978601, 4.640997, 3.711777], [6.527115, 6.976517, 4.36235], [7.978427, 2.667028, 5.590827], [7.979822, 7.516661, 16.397813], [6.527115, 1.27017, 15.787638], [7.975446, 3.641001, 15.053749], [6.527115, 6.078794, 14.321214], [7.97862, -0.191916, 13.691719], [6.527115, 2.21205, 13.01725], [7.978224, 4.634063, 12.295227], [6.527115, 7.056816, 11.619261], [7.9788, 0.763931, 10.956803], [6.527115, 3.189356, 10.28143], [7.978563, 5.606726, 9.554497], [6.527115, 8.012518, 8.886986], [7.978069, 1.745731, 8.258199], [6.527115, 4.178424, 7.517581], [7.978505, 6.549066, 6.785419], [6.527115, 0.307665, 6.186522]]}, "relaxed_by_dft_angstrom": {"symbols": ["Ag", "Ag", "Ag", "Mg", "Ag", "Ag", "Ag", "Ag", "Ag", "Ag", "Ag", "Ag", "Ag", "Ag", "Ag", "Ag", "Ag", "Ag", "Ag", "Ag", "Ag", "Ag", "Ag", "Ag", "Ag", "Ag", "Ag", "Ag", "Ag", "Ag", "Ag", "Ag", "Ag", "Ag", "Ag", "Ag", "Ag", "Ag", "Ag", "Ag", "Ag", "Ag", "Ag", "Ag", "Ag", "Ag", "Ag", "Ag", "Ag", "Ag", "Ag", "Ag", "Ag", "Ag", "Ag", "Ag", "Ag", "Ag", "Ag", "Ag", "Ag", "Ag", "Ag", "Ag", "Ag", "Ag", "Ag", "Ag", "Ag", "Ag", "Ag", "Ag", "Ag", "Ag", "Ag", "Ag", "Ag", "Ag", "Ag", "Ag", "Ag", "Ag", "Ag", "Ag", "Ag", "Ag", "Ag", "Ag", "Ag", "Ag", "Ag", "Ag", "Ag", "Ag", "Ag", "Ag"], "cell": [[8.707596, 0.0, 0.0], [0.0, 8.707596, 0.0], [0.0, -0.87076, 22.539511]], "positions": [[0.7222, 5.155267, 16.980453], [2.173317, 0.852901, 18.213814], [0.724085, 3.196182, 18.865751], [2.173317, 5.713862, 19.375503], [0.720886, -0.641374, 20.143554], [2.173317, 1.7616, 20.918856], [0.724624, 4.221577, 21.519578], [2.173317, 6.645596, 22.152344], [0.7224, 1.198673, 0.419567], [2.173317, 3.622487, 1.056973], [0.722461, 6.086905, 1.658578], [2.173317, 8.490844, 2.442482], [0.721493, 2.157619, 3.179272], [2.173317, 4.641245, 3.711679], [0.72136, 6.977005, 4.362031], [2.173317, 2.66691, 5.590618], [2.173317, 7.515528, 16.394435], [0.721643, 1.274634, 15.790452], [2.173317, 3.642295, 15.057414], [0.722158, 6.077713, 14.317023], [2.173317, -0.188909, 13.690663], [0.721769, 2.215106, 13.021291], [2.173317, 4.633309, 12.295407], [0.72216, 7.05725, 11.619144], [2.173317, 0.7648, 10.957009], [0.721618, 3.188657, 10.28153], [2.173317, 5.606593, 9.554853], [0.722094, 8.012286, 8.886304], [2.173317, 1.74567, 8.257489], [0.72211, 4.178314, 7.518026], [2.173317, 6.54907, 6.785132], [0.722022, 0.308115, 6.186068], [3.624434, 5.155267, 16.980453], [5.078324, 0.857943, 18.212925], [3.62255, 3.196182, 18.865751], [5.067041, 5.681067, 19.392669], [3.625748, -0.641374, 20.143554], [5.079523, 1.760183, 20.919949], [3.62201, 4.221577, 21.519578], [5.074555, 6.643934, 22.156475], [3.624234, 1.198673, 0.419567], [5.077884, 3.619472, 1.057958], [3.624173, 6.086905, 1.658578], [5.076119, 8.488181, 2.436824], [3.625141, 2.157619, 3.179272], [5.075629, 4.640997, 3.711777], [3.625274, 6.977005, 4.362031], [5.075803, 2.667028, 5.590827], [5.074408, 7.516661, 16.397813], [3.624991, 1.274634, 15.790452], [5.078785, 3.641001, 15.053749], [3.624476, 6.077713, 14.317023], [5.075611, -0.191916, 13.691719], [3.624865, 2.215106, 13.021291], [5.076006, 4.634063, 12.295227], [3.624475, 7.05725, 11.619144], [5.07543, 0.763931, 10.956803], [3.625017, 3.188657, 10.28153], [5.075667, 5.606726, 9.554497], [3.624541, 8.012286, 8.886304], [5.076161, 1.745731, 8.258199], [3.624524, 4.178314, 7.518026], [5.075725, 6.549066, 6.785419], [3.624612, 0.308115, 6.186068], [6.527115, 5.157877, 16.982756], [7.975906, 0.857943, 18.212925], [6.527115, 3.194297, 18.86667], [7.987189, 5.681067, 19.392669], [6.527115, -0.65106, 20.134424], [7.974707, 1.760183, 20.919949], [6.527115, 4.222631, 21.522801], [7.979675, 6.643934, 22.156475], [6.527115, 1.193377, 0.413817], [7.976346, 3.619472, 1.057958], [6.527115, 6.084385, 1.658247], [7.978111, 8.488181, 2.436824], [6.527115, 2.154569, 3.180275], [7.978601, 4.640997, 3.711777], [6.527115, 6.976517, 4.36235], [7.978427, 2.667028, 5.590827], [7.979822, 7.516661, 16.397813], [6.527115, 1.27017, 15.787638], [7.975446, 3.641001, 15.053749], [6.527115, 6.078794, 14.321214], [7.97862, -0.191916, 13.691719], [6.527115, 2.21205, 13.01725], [7.978224, 4.634063, 12.295227], [6.527115, 7.056816, 11.619261], [7.9788, 0.763931, 10.956803], [6.527115, 3.189356, 10.28143], [7.978563, 5.606726, 9.554497], [6.527115, 8.012518, 8.886986], [7.978069, 1.745731, 8.258199], [6.527115, 4.178424, 7.517581], [7.978505, 6.549066, 6.785419], [6.527115, 0.307665, 6.186522]]}}, {"cell": "Σ9(221) tilt boundary with one Mg", "site": "in place of one Ag, 0.0 Å from site 10, with like sites only 2.90 Å apart, 12 neighbours at 2.83–2.95 Å and the next at 4.05", "energy_from_the_grain_eV": 0.045, "k_mesh": [4, 4, 2], "energy_eV": -724296.8617653814, "stress_GPa": [[0.8957, -0.0, -0.0], [-0.0, -0.2579, 0.009], [-0.0, 0.009, -0.193]], "total_site_moment_bohr_magnetons": 0.0, "start_made_by": "relaxation in the learned potential PET-OMat", "start_angstrom": {"symbols": ["Ag", "Ag", "Ag", "Ag", "Ag", "Ag", "Ag", "Ag", "Ag", "Ag", "Ag", "Ag", "Ag", "Ag", "Ag", "Ag", "Ag", "Ag", "Ag", "Ag", "Ag", "Ag", "Ag", "Ag", "Ag", "Ag", "Ag", "Ag", "Ag", "Ag", "Ag", "Ag", "Ag", "Ag", "Ag", "Ag", "Ag", "Ag", "Ag", "Ag", "Ag", "Ag", "Ag", "Ag", "Ag", "Ag", "Ag", "Ag", "Ag", "Ag", "Ag", "Ag", "Ag", "Ag", "Ag", "Ag", "Ag", "Ag", "Ag", "Ag", "Ag", "Ag", "Ag", "Ag", "Ag", "Ag", "Ag", "Ag", "Ag", "Ag", "Ag", "Ag", "Ag", "Mg", "Ag", "Ag", "Ag", "Ag", "Ag", "Ag", "Ag", "Ag", "Ag", "Ag", "Ag", "Ag", "Ag", "Ag", "Ag", "Ag", "Ag", "Ag", "Ag", "Ag", "Ag", "Ag"], "cell": [[8.707596, 0.0, 0.0], [0.0, 8.707596, 0.0], [0.0, -0.87076, 22.539511]], "positions": [[0.721686, 5.162211, 16.986392], [2.173509, 0.861411, 18.211065], [0.721313, 3.192808, 18.869915], [2.17409, 5.678559, 19.394444], [0.721409, -0.655889, 20.131822], [2.172259, 1.746834, 20.918286], [0.719651, 4.208711, 21.52887], [2.174878, 6.636521, 22.155942], [0.720228, 1.191919, 0.417838], [2.168508, 3.613895, 1.053526], [0.7206, 6.081604, 1.657714], [2.176487, 8.487305, 2.440277], [0.722139, 2.148892, 3.18279], [2.169603, 4.637421, 3.704721], [0.721944, 6.977864, 4.36251], [2.175471, 2.672965, 5.593588], [2.173794, 7.521151, 16.392458], [0.723033, 1.27755, 15.786431], [2.172904, 3.64986, 15.057953], [0.722601, 6.081959, 14.31873], [2.173467, -0.185853, 13.688982], [0.721963, 2.22117, 13.020618], [2.173586, 4.638962, 12.294343], [0.722207, 7.061914, 11.618593], [2.173391, 0.769696, 10.956562], [0.72195, 3.193637, 10.280496], [2.173143, 5.611853, 9.554396], [0.722061, 8.016675, 8.886586], [2.17314, 1.74873, 8.256686], [0.721655, 4.182838, 7.516913], [2.173465, 6.552582, 6.784785], [0.723179, 0.310214, 6.184721], [3.624583, 5.160698, 16.984077], [5.075657, 0.861411, 18.211065], [3.624583, 3.194007, 18.870289], [5.075077, 5.678559, 19.394444], [3.624583, -0.653416, 20.135039], [5.076907, 1.746834, 20.918286], [3.624583, 4.212653, 21.521788], [5.074288, 6.636521, 22.155942], [3.624583, 1.186234, 0.415916], [5.080658, 3.613895, 1.053526], [3.624583, 6.082834, 1.656071], [5.072679, 8.487305, 2.440277], [3.624583, 2.156001, 3.179934], [5.079563, 4.637421, 3.704721], [3.624583, 6.97034, 4.361377], [5.073695, 2.672965, 5.593588], [5.075373, 7.521151, 16.392458], [3.624583, 1.278135, 15.787256], [5.076262, 3.64986, 15.057953], [3.624583, 6.082195, 14.31852], [5.075699, -0.185853, 13.688982], [3.624583, 2.221421, 13.021191], [5.07558, 4.638962, 12.294343], [3.624583, 7.06221, 11.618168], [5.075775, 0.769696, 10.956562], [3.624583, 3.192946, 10.28027], [5.076024, 5.611853, 9.554396], [3.624583, 8.017791, 8.883519], [5.076026, 1.74873, 8.256686], [3.624583, 4.183847, 7.520137], [5.075701, 6.552582, 6.784785], [3.624583, 0.311107, 6.177868], [6.52748, 5.162211, 16.986392], [7.978381, 0.859264, 18.206725], [6.527854, 3.192808, 18.869915], [7.978381, 5.672513, 19.400537], [6.527757, -0.655889, 20.131822], [7.978381, 1.746848, 20.924472], [6.529515, 4.208711, 21.52887], [7.978381, 6.639523, 22.157643], [6.528938, 1.191919, 0.417838], [7.978381, 3.611013, 1.072879], [6.528566, 6.081604, 1.657714], [7.978381, 8.488562, 2.439961], [6.527028, 2.148892, 3.18279], [7.978381, 4.636438, 3.708727], [6.527222, 6.977864, 4.36251], [7.978381, 2.667477, 5.593545], [7.978381, 7.520394, 16.38802], [6.526134, 1.27755, 15.786431], [7.978381, 3.649647, 15.058744], [6.526565, 6.081959, 14.31873], [7.978381, -0.1856, 13.687943], [6.527203, 2.22117, 13.020618], [7.978381, 4.638781, 12.29443], [6.52696, 7.061914, 11.618593], [7.978381, 0.769968, 10.956426], [6.527216, 3.193637, 10.280496], [7.978381, 5.611074, 9.554163], [6.527105, 8.016675, 8.886586], [7.978381, 1.748661, 8.257614], [6.527511, 4.182838, 7.516913], [7.978381, 6.552685, 6.785635], [6.525987, 0.310214, 6.184721]]}, "relaxed_by_dft_angstrom": {"symbols": ["Ag", "Ag", "Ag", "Ag", "Ag", "Ag", "Ag", "Ag", "Ag", "Ag", "Ag", "Ag", "Ag", "Ag", "Ag", "Ag", "Ag", "Ag", "Ag", "Ag", "Ag", "Ag", "Ag", "Ag", "Ag", "Ag", "Ag", "Ag", "Ag", "Ag", "Ag", "Ag", "Ag", "Ag", "Ag", "Ag", "Ag", "Ag", "Ag", "Ag", "Ag", "Ag", "Ag", "Ag", "Ag", "Ag", "Ag", "Ag", "Ag", "Ag", "Ag", "Ag", "Ag", "Ag", "Ag", "Ag", "Ag", "Ag", "Ag", "Ag", "Ag", "Ag", "Ag", "Ag", "Ag", "Ag", "Ag", "Ag", "Ag", "Ag", "Ag", "Ag", "Ag", "Mg", "Ag", "Ag", "Ag", "Ag", "Ag", "Ag", "Ag", "Ag", "Ag", "Ag", "Ag", "Ag", "Ag", "Ag", "Ag", "Ag", "Ag", "Ag", "Ag", "Ag", "Ag", "Ag"], "cell": [[8.707596, 0.0, 0.0], [0.0, 8.707596, 0.0], [0.0, -0.87076, 22.539511]], "positions": [[0.721686, 5.162211, 16.986392], [2.173509, 0.861411, 18.211065], [0.721313, 3.192808, 18.869915], [2.17409, 5.678559, 19.394444], [0.721409, -0.655889, 20.131822], [2.172259, 1.746834, 20.918286], [0.719651, 4.208711, 21.52887], [2.174878, 6.636521, 22.155942], [0.720228, 1.191919, 0.417838], [2.168508, 3.613895, 1.053526], [0.7206, 6.081604, 1.657714], [2.176487, 8.487305, 2.440277], [0.722139, 2.148892, 3.18279], [2.169603, 4.637421, 3.704721], [0.721944, 6.977864, 4.36251], [2.175471, 2.672965, 5.593588], [2.173794, 7.521151, 16.392458], [0.723033, 1.27755, 15.786431], [2.172904, 3.64986, 15.057953], [0.722601, 6.081959, 14.31873], [2.173467, -0.185853, 13.688982], [0.721963, 2.22117, 13.020618], [2.173586, 4.638962, 12.294343], [0.722207, 7.061914, 11.618593], [2.173391, 0.769696, 10.956562], [0.72195, 3.193637, 10.280496], [2.173143, 5.611853, 9.554396], [0.722061, 8.016675, 8.886586], [2.17314, 1.74873, 8.256686], [0.721655, 4.182838, 7.516913], [2.173465, 6.552582, 6.784785], [0.723179, 0.310214, 6.184721], [3.624583, 5.160698, 16.984077], [5.075657, 0.861411, 18.211065], [3.624583, 3.194007, 18.870289], [5.075077, 5.678559, 19.394444], [3.624583, -0.653416, 20.135039], [5.076907, 1.746834, 20.918286], [3.624583, 4.212653, 21.521788], [5.074288, 6.636521, 22.155942], [3.624583, 1.186234, 0.415916], [5.080658, 3.613895, 1.053526], [3.624583, 6.082834, 1.656071], [5.072679, 8.487305, 2.440277], [3.624583, 2.156001, 3.179934], [5.079563, 4.637421, 3.704721], [3.624583, 6.97034, 4.361377], [5.073695, 2.672965, 5.593588], [5.075373, 7.521151, 16.392458], [3.624583, 1.278135, 15.787256], [5.076262, 3.64986, 15.057953], [3.624583, 6.082195, 14.31852], [5.075699, -0.185853, 13.688982], [3.624583, 2.221421, 13.021191], [5.07558, 4.638962, 12.294343], [3.624583, 7.06221, 11.618168], [5.075775, 0.769696, 10.956562], [3.624583, 3.192946, 10.28027], [5.076024, 5.611853, 9.554396], [3.624583, 8.017791, 8.883519], [5.076026, 1.74873, 8.256686], [3.624583, 4.183847, 7.520137], [5.075701, 6.552582, 6.784785], [3.624583, 0.311107, 6.177868], [6.52748, 5.162211, 16.986392], [7.978381, 0.859264, 18.206725], [6.527854, 3.192808, 18.869915], [7.978381, 5.672513, 19.400537], [6.527757, -0.655889, 20.131822], [7.978381, 1.746848, 20.924472], [6.529515, 4.208711, 21.52887], [7.978381, 6.639523, 22.157643], [6.528938, 1.191919, 0.417838], [7.978381, 3.611013, 1.072879], [6.528566, 6.081604, 1.657714], [7.978381, 8.488562, 2.439961], [6.527028, 2.148892, 3.18279], [7.978381, 4.636438, 3.708727], [6.527222, 6.977864, 4.36251], [7.978381, 2.667477, 5.593545], [7.978381, 7.520394, 16.38802], [6.526134, 1.27755, 15.786431], [7.978381, 3.649647, 15.058744], [6.526565, 6.081959, 14.31873], [7.978381, -0.1856, 13.687943], [6.527203, 2.22117, 13.020618], [7.978381, 4.638781, 12.29443], [6.52696, 7.061914, 11.618593], [7.978381, 0.769968, 10.956426], [6.527216, 3.193637, 10.280496], [7.978381, 5.611074, 9.554163], [6.527105, 8.016675, 8.886586], [7.978381, 1.748661, 8.257614], [6.527511, 4.182838, 7.516913], [7.978381, 6.552685, 6.785635], [6.525987, 0.310214, 6.184721]]}}, {"cell": "clean Σ5(100) twist boundary", "dft_version": "0.2.0", "k_mesh": [4, 4, 2], "energy_eV": -760389.0121489483, "stress_GPa": [[1.06, -0.0286, 0.0035], [-0.0286, 1.1029, 0.0017], [0.0035, 0.0017, 0.3469]], "total_site_moment_bohr_magnetons": 0.0, "start_made_by": "relaxation in the learned potential PET-OMat", "start_angstrom": {"symbols": ["Ag", "Ag", "Ag", "Ag", "Ag", "Ag", "Ag", "Ag", "Ag", "Ag", "Ag", "Ag", "Ag", "Ag", "Ag", "Ag", "Ag", "Ag", "Ag", "Ag", "Ag", "Ag", "Ag", "Ag", "Ag", "Ag", "Ag", "Ag", "Ag", "Ag", "Ag", "Ag", "Ag", "Ag", "Ag", "Ag", "Ag", "Ag", "Ag", "Ag", "Ag", "Ag", "Ag", "Ag", "Ag", "Ag", "Ag", "Ag", "Ag", "Ag", "Ag", "Ag", "Ag", "Ag", "Ag", "Ag", "Ag", "Ag", "Ag", "Ag", "Ag", "Ag", "Ag", "Ag", "Ag", "Ag", "Ag", "Ag", "Ag", "Ag", "Ag", "Ag", "Ag", "Ag", "Ag", "Ag", "Ag", "Ag", "Ag", "Ag", "Ag", "Ag", "Ag", "Ag", "Ag", "Ag", "Ag", "Ag", "Ag", "Ag", "Ag", "Ag", "Ag", "Ag", "Ag", "Ag", "Ag", "Ag", "Ag", "Ag"], "cell": [[8.707596, -2.902532, 0.0], [2.902532, 8.707596, 0.0], [2.322026, 1.161013, 21.199068]], "positions": [[11.021211, 4.079211, 16.88076], [5.206446, 4.1582, 17.155065], [5.296016, 6.994522, 17.153913], [2.237293, 1.16633, 17.154943], [11.03289, 1.100667, 17.155405], [12.455213, 5.500447, 19.139728], [6.668747, 5.534104, 19.210138], [9.589259, 2.657854, 19.149111], [3.795747, 2.606174, 19.139265], [3.732892, 5.552141, 19.139755], [-0.008127, 0.016319, 0.010571], [8.709951, 0.014754, 0.010355], [8.705249, 2.922838, 0.026208], [5.210651, 4.075877, 21.194002], [2.883923, 5.822948, 0.010787], [1.460686, 1.498269, 2.080482], [10.183007, 1.446574, 2.080454], [10.120153, 4.392542, 2.080945], [4.32664, 4.340861, 2.071099], [7.247153, 1.464612, 2.010072], [2.894688, 2.919504, 4.33945], [2.883009, 5.898048, 4.064805], [11.678606, 5.832385, 4.065267], [8.619883, 0.004194, 4.066297], [8.709453, 2.840515, 4.065145], [4.288993, 7.327638, 14.664679], [9.570921, -0.274099, 14.938984], [9.044216, 3.734495, 14.664339], [11.366513, 2.102775, 14.664801], [4.868726, 3.152712, 14.665831], [9.279566, 1.719918, 12.680479], [2.859581, 2.92118, 12.670633], [11.018485, 4.080808, 12.609606], [4.670999, 5.236505, 12.680016], [12.765568, 6.440314, 12.679989], [11.311748, 2.048092, 10.610105], [4.931215, 3.218429, 10.609889], [4.352328, 7.274881, 10.625742], [9.563571, -0.276166, 10.594468], [8.984685, 3.780286, 10.610321], [4.636334, 5.278797, 8.539731], [1.150331, 0.558401, 8.540221], [9.2449, 1.762211, 8.540194], [2.897414, 2.917907, 8.610604], [11.056318, 4.077535, 8.549577], [9.626907, -0.328923, 6.555531], [9.047174, 3.846004, 6.554378], [2.549387, 4.89594, 6.555409], [4.871683, 3.26422, 6.555871], [4.344979, 7.272814, 6.281226], [5.216147, 1.176679, 16.88076], [11.01151, 7.060732, 17.155065], [8.198548, 1.189458, 17.153913], [8.042357, 4.068862, 17.154943], [8.130358, 6.905731, 17.155405], [6.650149, 2.597915, 19.139728], [9.571279, -0.27096, 19.210138], [6.686728, 8.462918, 19.149111], [9.600811, 5.508705, 19.139265], [6.635424, -0.252923, 19.139755], [5.796937, 2.918851, 0.010571], [5.807419, 5.819818, 0.010355], [2.900185, 0.020306, 0.026208], [11.015715, 6.978409, 21.194002], [5.786455, 0.017884, 0.010787], [7.26575, 4.400801, 2.080482], [7.280476, 7.251638, 2.080454], [4.315089, 1.49001, 2.080945], [7.229172, -1.464203, 2.071099], [4.344621, 7.269675, 2.010072], [8.699752, 5.822036, 4.33945], [5.785541, 0.092984, 4.064805], [5.873543, 2.929853, 4.065267], [5.717351, 5.809258, 4.066297], [2.904389, -0.062016, 4.065145], [7.191525, 1.522574, 14.664679], [6.668389, 5.530965, 14.938984], [3.239152, 0.831964, 14.664339], [8.463981, 7.907839, 14.664801], [10.673789, 6.055243, 14.665831], [6.377034, 7.524982, 12.680479], [8.664645, 5.823712, 12.670633], [5.213421, 1.178276, 12.609606], [7.573531, -0.568559, 12.680016], [6.960504, 3.537782, 12.679989], [5.506684, -0.85444, 10.610105], [10.736278, 6.120961, 10.609889], [7.25486, 1.469817, 10.625742], [6.661039, 5.528898, 10.594468], [3.179621, 0.877754, 10.610321], [7.538866, -0.526266, 8.539731], [6.955395, 3.460933, 8.540221], [6.342368, 7.567275, 8.540194], [8.702478, 5.820439, 8.610604], [5.251254, 1.175003, 8.549577], [6.724375, 5.476141, 6.555531], [3.24211, 0.943472, 6.554378], [5.451919, -0.909124, 6.555409], [10.676747, 6.166752, 6.555871], [7.247511, 1.46775, 6.281226]]}, "relaxed_by_dft_angstrom": {"symbols": ["Ag", "Ag", "Ag", "Ag", "Ag", "Ag", "Ag", "Ag", "Ag", "Ag", "Ag", "Ag", "Ag", "Ag", "Ag", "Ag", "Ag", "Ag", "Ag", "Ag", "Ag", "Ag", "Ag", "Ag", "Ag", "Ag", "Ag", "Ag", "Ag", "Ag", "Ag", "Ag", "Ag", "Ag", "Ag", "Ag", "Ag", "Ag", "Ag", "Ag", "Ag", "Ag", "Ag", "Ag", "Ag", "Ag", "Ag", "Ag", "Ag", "Ag", "Ag", "Ag", "Ag", "Ag", "Ag", "Ag", "Ag", "Ag", "Ag", "Ag", "Ag", "Ag", "Ag", "Ag", "Ag", "Ag", "Ag", "Ag", "Ag", "Ag", "Ag", "Ag", "Ag", "Ag", "Ag", "Ag", "Ag", "Ag", "Ag", "Ag", "Ag", "Ag", "Ag", "Ag", "Ag", "Ag", "Ag", "Ag", "Ag", "Ag", "Ag", "Ag", "Ag", "Ag", "Ag", "Ag", "Ag", "Ag", "Ag", "Ag"], "cell": [[8.707596, -2.902532, 0.0], [2.902532, 8.707596, 0.0], [2.322026, 1.161013, 21.199068]], "positions": [[11.021211, 4.079211, 16.88076], [5.206446, 4.1582, 17.155065], [5.296016, 6.994522, 17.153913], [2.237293, 1.16633, 17.154943], [11.03289, 1.100667, 17.155405], [12.455213, 5.500447, 19.139728], [6.668747, 5.534104, 19.210138], [9.58926, 2.657854, 19.149111], [3.795747, 2.606173, 19.139265], [3.732892, 5.552141, 19.139755], [-0.008127, 0.016319, 0.010571], [8.709951, 0.014754, 0.010355], [8.705249, 2.922838, 0.026208], [5.210651, 4.075877, 21.194002], [2.883923, 5.822948, 0.010787], [1.460686, 1.498269, 2.080482], [10.183007, 1.446574, 2.080455], [10.120153, 4.392542, 2.080945], [4.32664, 4.340861, 2.071099], [7.247153, 1.464611, 2.010072], [2.894688, 2.919504, 4.33945], [2.883009, 5.898048, 4.064805], [11.678607, 5.832385, 4.065267], [8.619883, 0.004194, 4.066297], [8.709453, 2.840515, 4.065145], [4.288993, 7.327638, 14.664679], [9.570921, -0.274099, 14.938984], [9.044217, 3.734495, 14.664339], [11.366513, 2.102775, 14.664801], [4.868726, 3.152711, 14.665831], [9.279566, 1.719918, 12.680479], [2.859581, 2.92118, 12.670633], [11.018485, 4.080808, 12.609606], [4.670999, 5.236505, 12.680016], [12.765568, 6.440314, 12.679989], [11.311748, 2.048092, 10.610105], [4.931215, 3.218429, 10.609889], [4.352328, 7.274881, 10.625742], [9.563571, -0.276166, 10.594468], [8.984685, 3.780286, 10.610321], [4.636334, 5.278797, 8.539731], [1.150331, 0.558401, 8.540221], [9.2449, 1.762211, 8.540194], [2.897414, 2.917907, 8.610604], [11.056318, 4.077535, 8.549577], [9.626907, -0.328923, 6.555531], [9.047174, 3.846004, 6.554379], [2.549387, 4.89594, 6.555409], [4.871683, 3.26422, 6.555871], [4.344979, 7.272814, 6.281226], [5.216147, 1.176679, 16.88076], [11.01151, 7.060732, 17.155065], [8.198548, 1.189458, 17.153913], [8.042357, 4.068862, 17.154943], [8.130358, 6.905731, 17.155405], [6.650149, 2.597915, 19.139728], [9.571279, -0.27096, 19.210138], [6.686728, 8.462918, 19.149111], [9.600811, 5.508705, 19.139265], [6.635424, -0.252923, 19.139755], [5.796937, 2.918851, 0.010571], [5.807419, 5.819818, 0.010355], [2.900185, 0.020306, 0.026208], [11.015715, 6.978409, 21.194002], [5.786455, 0.017884, 0.010787], [7.26575, 4.400801, 2.080482], [7.280475, 7.251638, 2.080455], [4.315089, 1.49001, 2.080945], [7.229172, -1.464203, 2.071099], [4.344621, 7.269675, 2.010072], [8.699752, 5.822036, 4.33945], [5.785541, 0.092984, 4.064805], [5.873543, 2.929853, 4.065267], [5.717351, 5.809258, 4.066297], [2.904389, -0.062017, 4.065145], [7.191525, 1.522574, 14.664679], [6.668389, 5.530965, 14.938984], [3.239153, 0.831963, 14.664339], [8.463981, 7.907839, 14.664801], [10.67379, 6.055243, 14.665831], [6.377034, 7.524982, 12.680479], [8.664645, 5.823712, 12.670633], [5.213421, 1.178276, 12.609606], [7.573531, -0.568559, 12.680016], [6.960504, 3.537782, 12.679989], [5.506684, -0.85444, 10.610105], [10.736279, 6.120961, 10.609889], [7.25486, 1.469817, 10.625742], [6.661039, 5.528898, 10.594468], [3.179621, 0.877754, 10.610321], [7.538866, -0.526267, 8.539731], [6.955395, 3.460933, 8.540221], [6.342368, 7.567275, 8.540194], [8.702478, 5.820439, 8.610604], [5.251254, 1.175003, 8.549577], [6.724375, 5.476141, 6.555531], [3.24211, 0.943472, 6.554379], [5.451919, -0.909124, 6.555409], [10.676747, 6.166752, 6.555871], [7.247511, 1.46775, 6.281226]]}}, {"cell": "Σ5(100) twist boundary with one Mg", "site": "in place of one Ag, 0.0 Å from site 2, 12 neighbours at 3.00–3.02 Å and the next at 4.02", "energy_from_the_grain_eV": -0.038, "k_mesh": [4, 4, 2], "energy_eV": -754711.99061829, "stress_GPa": [[0.9752, -0.0267, 0.0006], [-0.0267, 1.0136, 0.0019], [0.0006, 0.0019, 0.2627]], "total_site_moment_bohr_magnetons": 0.0, "start_made_by": "relaxation in the learned potential PET-OMat", "start_angstrom": {"symbols": ["Ag", "Ag", "Ag", "Ag", "Ag", "Ag", "Ag", "Ag", "Ag", "Ag", "Ag", "Ag", "Ag", "Ag", "Ag", "Ag", "Ag", "Ag", "Ag", "Ag", "Ag", "Ag", "Ag", "Ag", "Ag", "Ag", "Ag", "Ag", "Ag", "Ag", "Ag", "Ag", "Ag", "Ag", "Ag", "Ag", "Ag", "Ag", "Ag", "Ag", "Ag", "Ag", "Ag", "Ag", "Ag", "Ag", "Ag", "Ag", "Ag", "Ag", "Mg", "Ag", "Ag", "Ag", "Ag", "Ag", "Ag", "Ag", "Ag", "Ag", "Ag", "Ag", "Ag", "Ag", "Ag", "Ag", "Ag", "Ag", "Ag", "Ag", "Ag", "Ag", "Ag", "Ag", "Ag", "Ag", "Ag", "Ag", "Ag", "Ag", "Ag", "Ag", "Ag", "Ag", "Ag", "Ag", "Ag", "Ag", "Ag", "Ag", "Ag", "Ag", "Ag", "Ag", "Ag", "Ag", "Ag", "Ag", "Ag", "Ag"], "cell": [[8.707596, -2.902532, 0.0], [2.902532, 8.707596, 0.0], [2.322026, 1.161013, 21.199068]], "positions": [[11.023543, 4.086641, 16.885308], [5.214458, 4.191105, 17.156579], [5.306585, 7.03209, 17.15046], [2.221661, 1.18722, 17.162146], [11.057353, 1.108253, 17.158223], [12.451775, 5.515526, 19.145222], [6.670215, 5.546392, 19.218407], [9.59877, 2.666757, 19.157033], [3.801221, 2.62171, 19.148937], [3.739899, 5.572241, 19.145014], [-0.007502, 0.028732, 0.018446], [8.712834, 0.029045, 0.01866], [8.708452, 2.93448, 0.035217], [5.214299, 4.089776, 21.201933], [2.884067, 5.834632, 0.019275], [1.462971, 1.509886, 2.084376], [10.185619, 1.457181, 2.08854], [10.123519, 4.403191, 2.08926], [4.328732, 4.352137, 2.078469], [7.248101, 1.476483, 2.018034], [2.896329, 2.925432, 4.344596], [2.883705, 5.908358, 4.074133], [11.681599, 5.844911, 4.071568], [8.621131, 0.015105, 4.071468], [8.709472, 2.850418, 4.06884], [4.284371, 7.318661, 14.66282], [9.570893, -0.274721, 14.937295], [9.043444, 3.728382, 14.667544], [11.362333, 2.099684, 14.662938], [4.864692, 3.151192, 14.67283], [9.280936, 1.716459, 12.678197], [2.857717, 2.915857, 12.672103], [11.015664, 4.077149, 12.610059], [4.669449, 5.234114, 12.67886], [12.761355, 6.435398, 12.680816], [11.312404, 2.043947, 10.611392], [4.93015, 3.213175, 10.614148], [4.351313, 7.271977, 10.627668], [9.562193, -0.28103, 10.596738], [8.983572, 3.774302, 10.611124], [4.636644, 5.274591, 8.542519], [1.15004, 0.554051, 8.543977], [9.244317, 1.755642, 8.543289], [2.896363, 2.913148, 8.615005], [11.056187, 4.072194, 8.553779], [9.626219, -0.335736, 6.558409], [9.046632, 3.841387, 6.561036], [2.549661, 4.891398, 6.559441], [4.870043, 3.25651, 6.563815], [4.345786, 7.272305, 6.285229], [5.218817, 1.1842, 16.909491], [10.99253, 7.077385, 17.152477], [8.223845, 1.197752, 17.15578], [8.041465, 4.060925, 17.157803], [8.128314, 6.896116, 17.161971], [6.655983, 2.608316, 19.14717], [9.572996, -0.259195, 19.218934], [6.687088, 8.475828, 19.158487], [9.602221, 5.513992, 19.146859], [6.63855, -0.244049, 19.147264], [5.80128, 2.931009, 0.018775], [5.809339, 5.82938, 0.017906], [2.903348, 0.031832, 0.033161], [11.018735, 6.987804, 21.202964], [5.791319, 0.029315, 0.018695], [7.268228, 4.412981, 2.087813], [7.283138, 7.263543, 2.08475], [4.318174, 1.501822, 2.086106], [7.231189, -1.45287, 2.07818], [4.345402, 7.280436, 2.014542], [8.701684, 5.829675, 4.345165], [5.785143, 0.104052, 4.073147], [5.8754, 2.94318, 4.072944], [5.719326, 5.82267, 4.070031], [2.904613, -0.051276, 4.066786], [7.191848, 1.51666, 14.667291], [6.669037, 5.5303, 14.937178], [3.233333, 0.823005, 14.671751], [8.462161, 7.90067, 14.667642], [10.672362, 6.05024, 14.668817], [6.375616, 7.520612, 12.680992], [8.664041, 5.815995, 12.670723], [5.210824, 1.174529, 12.616782], [7.57283, -0.573214, 12.680905], [6.958947, 3.534188, 12.682549], [5.505834, -0.85825, 10.615073], [10.733385, 6.116589, 10.611047], [7.253227, 1.465491, 10.630732], [6.660226, 5.52443, 10.596814], [3.179266, 0.873399, 10.614852], [7.537807, -0.530556, 8.543103], [6.954723, 3.456036, 8.544668], [6.342527, 7.561946, 8.543534], [8.700237, 5.816644, 8.61417], [5.251009, 1.16917, 8.555096], [6.723571, 5.46884, 6.557298], [3.241407, 0.939047, 6.560182], [5.451246, -0.913318, 6.559205], [10.675357, 6.160163, 6.562661], [7.247946, 1.466821, 6.286066]]}, "relaxed_by_dft_angstrom": {"symbols": ["Ag", "Ag", "Ag", "Ag", "Ag", "Ag", "Ag", "Ag", "Ag", "Ag", "Ag", "Ag", "Ag", "Ag", "Ag", "Ag", "Ag", "Ag", "Ag", "Ag", "Ag", "Ag", "Ag", "Ag", "Ag", "Ag", "Ag", "Ag", "Ag", "Ag", "Ag", "Ag", "Ag", "Ag", "Ag", "Ag", "Ag", "Ag", "Ag", "Ag", "Ag", "Ag", "Ag", "Ag", "Ag", "Ag", "Ag", "Ag", "Ag", "Ag", "Mg", "Ag", "Ag", "Ag", "Ag", "Ag", "Ag", "Ag", "Ag", "Ag", "Ag", "Ag", "Ag", "Ag", "Ag", "Ag", "Ag", "Ag", "Ag", "Ag", "Ag", "Ag", "Ag", "Ag", "Ag", "Ag", "Ag", "Ag", "Ag", "Ag", "Ag", "Ag", "Ag", "Ag", "Ag", "Ag", "Ag", "Ag", "Ag", "Ag", "Ag", "Ag", "Ag", "Ag", "Ag", "Ag", "Ag", "Ag", "Ag", "Ag"], "cell": [[8.707596, -2.902532, 0.0], [2.902532, 8.707596, 0.0], [2.322026, 1.161013, 21.199068]], "positions": [[11.023543, 4.086641, 16.885308], [5.214458, 4.191105, 17.156579], [5.306585, 7.03209, 17.15046], [2.221661, 1.18722, 17.162146], [11.057353, 1.108253, 17.158223], [12.451775, 5.515526, 19.145222], [6.670215, 5.546392, 19.218407], [9.59877, 2.666757, 19.157033], [3.801221, 2.62171, 19.148937], [3.739899, 5.572241, 19.145014], [-0.007502, 0.028732, 0.018446], [8.712834, 0.029045, 0.01866], [8.708452, 2.93448, 0.035217], [5.214299, 4.089776, 21.201933], [2.884067, 5.834632, 0.019275], [1.462971, 1.509886, 2.084376], [10.185619, 1.457181, 2.08854], [10.123519, 4.403191, 2.08926], [4.328732, 4.352137, 2.078469], [7.248101, 1.476483, 2.018034], [2.896329, 2.925432, 4.344596], [2.883705, 5.908358, 4.074133], [11.681599, 5.844911, 4.071568], [8.621131, 0.015105, 4.071468], [8.709472, 2.850418, 4.06884], [4.284371, 7.318661, 14.66282], [9.570893, -0.274721, 14.937295], [9.043444, 3.728382, 14.667544], [11.362333, 2.099684, 14.662938], [4.864692, 3.151192, 14.67283], [9.280936, 1.716459, 12.678197], [2.857717, 2.915857, 12.672103], [11.015664, 4.077149, 12.610059], [4.669449, 5.234114, 12.67886], [12.761355, 6.435398, 12.680816], [11.312404, 2.043947, 10.611392], [4.93015, 3.213175, 10.614148], [4.351313, 7.271977, 10.627668], [9.562193, -0.28103, 10.596738], [8.983572, 3.774302, 10.611124], [4.636644, 5.274591, 8.542519], [1.15004, 0.554051, 8.543977], [9.244317, 1.755642, 8.543289], [2.896363, 2.913148, 8.615005], [11.056187, 4.072194, 8.553779], [9.626219, -0.335736, 6.558409], [9.046632, 3.841387, 6.561036], [2.549661, 4.891398, 6.559441], [4.870043, 3.25651, 6.563815], [4.345786, 7.272305, 6.285229], [5.218817, 1.1842, 16.909491], [10.99253, 7.077385, 17.152477], [8.223845, 1.197752, 17.15578], [8.041465, 4.060925, 17.157803], [8.128314, 6.896116, 17.161971], [6.655983, 2.608316, 19.14717], [9.572996, -0.259195, 19.218934], [6.687088, 8.475828, 19.158487], [9.602221, 5.513992, 19.146859], [6.63855, -0.244049, 19.147264], [5.80128, 2.931009, 0.018775], [5.809339, 5.82938, 0.017906], [2.903348, 0.031832, 0.033161], [11.018735, 6.987804, 21.202964], [5.791319, 0.029315, 0.018695], [7.268228, 4.412981, 2.087813], [7.283138, 7.263543, 2.08475], [4.318174, 1.501822, 2.086106], [7.231189, -1.45287, 2.07818], [4.345402, 7.280436, 2.014542], [8.701684, 5.829675, 4.345165], [5.785143, 0.104052, 4.073147], [5.8754, 2.94318, 4.072944], [5.719326, 5.82267, 4.070031], [2.904613, -0.051276, 4.066786], [7.191848, 1.51666, 14.667291], [6.669037, 5.5303, 14.937178], [3.233333, 0.823005, 14.671751], [8.462161, 7.90067, 14.667642], [10.672362, 6.05024, 14.668817], [6.375616, 7.520612, 12.680992], [8.664041, 5.815995, 12.670723], [5.210824, 1.174529, 12.616782], [7.57283, -0.573214, 12.680905], [6.958947, 3.534188, 12.682549], [5.505834, -0.85825, 10.615073], [10.733385, 6.116589, 10.611047], [7.253227, 1.465491, 10.630732], [6.660226, 5.52443, 10.596814], [3.179266, 0.873399, 10.614852], [7.537807, -0.530556, 8.543103], [6.954723, 3.456036, 8.544668], [6.342527, 7.561946, 8.543534], [8.700237, 5.816644, 8.61417], [5.251009, 1.16917, 8.555096], [6.723571, 5.46884, 6.557298], [3.241407, 0.939047, 6.560182], [5.451246, -0.913318, 6.559205], [10.675357, 6.160163, 6.562661], [7.247946, 1.466821, 6.286066]]}}, {"cell": "Σ5(100) twist boundary with one Mg", "site": "in place of one Ag, 0.0 Å from site 3, with like sites only 2.85 Å apart, 12 neighbours at 2.84–3.04 Å and the next at 4.03", "energy_from_the_grain_eV": -0.031, "k_mesh": [4, 4, 2], "energy_eV": -754711.9834813771, "stress_GPa": [[1.042, -0.0207, 0.0212], [-0.0207, 1.0764, -0.0038], [0.0212, -0.0038, 0.3049]], "total_site_moment_bohr_magnetons": 0.0, "start_made_by": "relaxation in the learned potential PET-OMat", "start_angstrom": {"symbols": ["Ag", "Ag", "Ag", "Ag", "Ag", "Ag", "Ag", "Ag", "Ag", "Ag", "Ag", "Ag", "Ag", "Ag", "Ag", "Ag", "Ag", "Ag", "Ag", "Ag", "Ag", "Ag", "Ag", "Ag", "Ag", "Ag", "Ag", "Ag", "Ag", "Ag", "Ag", "Ag", "Ag", "Ag", "Ag", "Ag", "Ag", "Ag", "Ag", "Ag", "Ag", "Ag", "Ag", "Ag", "Ag", "Ag", "Ag", "Ag", "Ag", "Ag", "Ag", "Ag", "Ag", "Ag", "Ag", "Ag", "Ag", "Ag", "Ag", "Ag", "Ag", "Ag", "Ag", "Ag", "Ag", "Ag", "Ag", "Ag", "Ag", "Ag", "Ag", "Ag", "Ag", "Ag", "Ag", "Ag", "Ag", "Ag", "Ag", "Ag", "Ag", "Mg", "Ag", "Ag", "Ag", "Ag", "Ag", "Ag", "Ag", "Ag", "Ag", "Ag", "Ag", "Ag", "Ag", "Ag", "Ag", "Ag", "Ag", "Ag"], "cell": [[8.707596, -2.902532, 0.0], [2.902532, 8.707596, 0.0], [2.322026, 1.161013, 21.199068]], "positions": [[11.022026, 4.088096, 16.885642], [5.197113, 4.172549, 17.156752], [5.298622, 7.012144, 17.157135], [2.235737, 1.183903, 17.160889], [11.023893, 1.116789, 17.163552], [12.454443, 5.515097, 19.142871], [6.665728, 5.5468, 19.213598], [9.585982, 2.671861, 19.155457], [3.792245, 2.620746, 19.145837], [3.731529, 5.567349, 19.143087], [-0.009601, 0.02903, 0.01523], [8.708326, 0.028326, 0.014604], [8.705464, 2.935792, 0.031458], [5.20942, 4.089191, 21.198852], [2.883276, 5.836591, 0.015161], [1.45993, 1.510806, 2.084816], [10.183588, 1.459912, 2.085135], [10.120679, 4.405908, 2.086839], [4.325639, 4.353069, 2.076821], [7.245641, 1.476305, 2.014083], [2.89552, 2.926047, 4.34437], [2.880722, 5.910485, 4.07273], [11.679691, 5.847159, 4.071965], [8.621365, 0.018688, 4.069195], [8.706982, 2.85354, 4.067721], [4.289358, 7.320976, 14.666796], [9.571326, -0.270845, 14.943066], [9.047122, 3.724507, 14.673893], [11.379123, 2.095811, 14.669952], [4.875161, 3.142152, 14.671546], [9.289443, 1.719354, 12.684135], [2.863818, 2.915265, 12.676576], [11.022459, 4.077362, 12.614714], [4.684681, 5.22533, 12.685036], [12.762697, 6.440335, 12.68545], [11.319687, 2.042532, 10.615031], [4.935236, 3.209874, 10.613875], [4.355877, 7.269155, 10.629004], [9.566794, -0.278878, 10.598544], [8.990305, 3.773918, 10.614403], [4.63777, 5.272351, 8.54092], [1.155781, 0.553463, 8.541854], [9.248662, 1.752447, 8.540045], [2.899653, 2.913193, 8.615251], [11.061539, 4.069893, 8.55447], [9.627478, -0.338556, 6.556425], [9.049523, 3.840995, 6.563137], [2.550302, 4.889957, 6.557338], [4.873171, 3.258597, 6.561366], [4.346898, 7.271477, 6.285587], [5.213803, 1.18879, 16.889543], [11.0093, 7.074317, 17.157047], [8.19452, 1.204274, 17.159663], [8.038772, 4.082617, 17.161685], [8.130115, 6.917393, 17.162121], [6.645928, 2.612493, 19.144274], [9.567682, -0.258467, 19.215754], [6.686608, 8.476904, 19.15451], [9.601132, 5.521248, 19.144853], [6.634315, -0.240436, 19.145029], [5.795132, 2.932265, 0.015383], [5.80648, 5.831704, 0.014783], [2.899003, 0.033183, 0.031364], [11.014957, 6.991019, 21.200083], [5.784431, 0.030987, 0.015774], [7.264917, 4.41265, 2.084991], [7.280849, 7.263122, 2.085907], [4.314876, 1.501493, 2.086621], [7.228708, -1.45106, 2.076674], [4.343558, 7.280804, 2.015434], [8.70055, 5.830002, 4.345591], [5.784284, 0.103203, 4.073283], [5.873575, 2.941037, 4.06961], [5.717533, 5.820207, 4.072221], [2.903256, -0.052458, 4.067796], [7.192955, 1.511348, 14.666231], [6.670075, 5.52961, 14.942694], [3.235534, 0.824507, 14.672579], [8.462017, 7.897871, 14.664353], [10.670361, 6.050292, 14.667659], [6.380718, 7.516532, 12.683235], [8.666822, 5.814001, 12.671948], [5.210035, 1.166891, 12.613874], [7.573298, -0.572214, 12.682813], [6.971447, 3.530879, 12.685671], [5.507725, -0.860565, 10.615412], [10.739075, 6.115418, 10.614655], [7.257723, 1.464034, 10.629208], [6.667347, 5.522202, 10.60283], [3.178575, 0.873096, 10.613698], [7.541666, -0.530127, 8.544378], [6.958191, 3.454365, 8.54597], [6.343144, 7.562056, 8.544915], [8.704554, 5.81522, 8.619199], [5.253747, 1.172223, 8.551531], [6.727067, 5.469156, 6.560675], [3.245103, 0.939306, 6.559226], [5.453113, -0.91393, 6.561872], [10.676014, 6.158858, 6.56561], [7.249663, 1.466829, 6.285054]]}, "relaxed_by_dft_angstrom": {"symbols": ["Ag", "Ag", "Ag", "Ag", "Ag", "Ag", "Ag", "Ag", "Ag", "Ag", "Ag", "Ag", "Ag", "Ag", "Ag", "Ag", "Ag", "Ag", "Ag", "Ag", "Ag", "Ag", "Ag", "Ag", "Ag", "Ag", "Ag", "Ag", "Ag", "Ag", "Ag", "Ag", "Ag", "Ag", "Ag", "Ag", "Ag", "Ag", "Ag", "Ag", "Ag", "Ag", "Ag", "Ag", "Ag", "Ag", "Ag", "Ag", "Ag", "Ag", "Ag", "Ag", "Ag", "Ag", "Ag", "Ag", "Ag", "Ag", "Ag", "Ag", "Ag", "Ag", "Ag", "Ag", "Ag", "Ag", "Ag", "Ag", "Ag", "Ag", "Ag", "Ag", "Ag", "Ag", "Ag", "Ag", "Ag", "Ag", "Ag", "Ag", "Ag", "Mg", "Ag", "Ag", "Ag", "Ag", "Ag", "Ag", "Ag", "Ag", "Ag", "Ag", "Ag", "Ag", "Ag", "Ag", "Ag", "Ag", "Ag", "Ag"], "cell": [[8.707596, -2.902532, 0.0], [2.902532, 8.707596, 0.0], [2.322026, 1.161013, 21.199068]], "positions": [[11.022026, 4.088096, 16.885642], [5.197113, 4.172549, 17.156752], [5.298622, 7.012144, 17.157135], [2.235737, 1.183903, 17.160889], [11.023893, 1.116789, 17.163552], [12.454443, 5.515097, 19.142871], [6.665728, 5.5468, 19.213598], [9.585982, 2.671861, 19.155457], [3.792245, 2.620746, 19.145837], [3.731529, 5.567349, 19.143087], [-0.009601, 0.02903, 0.01523], [8.708326, 0.028326, 0.014604], [8.705464, 2.935792, 0.031458], [5.20942, 4.089191, 21.198852], [2.883276, 5.836591, 0.015161], [1.45993, 1.510806, 2.084816], [10.183588, 1.459912, 2.085135], [10.120679, 4.405908, 2.086839], [4.325639, 4.353069, 2.076821], [7.245641, 1.476305, 2.014083], [2.89552, 2.926047, 4.34437], [2.880722, 5.910485, 4.07273], [11.679691, 5.847159, 4.071965], [8.621365, 0.018688, 4.069195], [8.706982, 2.85354, 4.067721], [4.289358, 7.320976, 14.666796], [9.571326, -0.270845, 14.943066], [9.047122, 3.724507, 14.673893], [11.379123, 2.095811, 14.669952], [4.875161, 3.142152, 14.671546], [9.289443, 1.719354, 12.684135], [2.863818, 2.915265, 12.676576], [11.022459, 4.077362, 12.614714], [4.684681, 5.22533, 12.685036], [12.762697, 6.440335, 12.68545], [11.319687, 2.042532, 10.615031], [4.935236, 3.209874, 10.613875], [4.355877, 7.269155, 10.629004], [9.566794, -0.278878, 10.598544], [8.990305, 3.773918, 10.614403], [4.63777, 5.272351, 8.54092], [1.155781, 0.553463, 8.541854], [9.248662, 1.752447, 8.540045], [2.899653, 2.913193, 8.615251], [11.061539, 4.069893, 8.55447], [9.627478, -0.338556, 6.556425], [9.049523, 3.840995, 6.563137], [2.550302, 4.889957, 6.557338], [4.873171, 3.258597, 6.561366], [4.346898, 7.271477, 6.285587], [5.213803, 1.18879, 16.889543], [11.0093, 7.074317, 17.157047], [8.19452, 1.204274, 17.159663], [8.038772, 4.082617, 17.161685], [8.130115, 6.917393, 17.162121], [6.645928, 2.612493, 19.144274], [9.567682, -0.258467, 19.215754], [6.686608, 8.476904, 19.15451], [9.601132, 5.521248, 19.144853], [6.634315, -0.240436, 19.145029], [5.795132, 2.932265, 0.015383], [5.80648, 5.831704, 0.014783], [2.899003, 0.033183, 0.031364], [11.014957, 6.991019, 21.200083], [5.784431, 0.030987, 0.015774], [7.264917, 4.41265, 2.084991], [7.280849, 7.263122, 2.085907], [4.314876, 1.501493, 2.086621], [7.228708, -1.45106, 2.076674], [4.343558, 7.280804, 2.015434], [8.70055, 5.830002, 4.345591], [5.784284, 0.103203, 4.073283], [5.873575, 2.941037, 4.06961], [5.717533, 5.820207, 4.072221], [2.903256, -0.052458, 4.067796], [7.192955, 1.511348, 14.666231], [6.670075, 5.52961, 14.942694], [3.235534, 0.824507, 14.672579], [8.462017, 7.897871, 14.664353], [10.670361, 6.050292, 14.667659], [6.380718, 7.516532, 12.683235], [8.666822, 5.814001, 12.671948], [5.210035, 1.166891, 12.613874], [7.573298, -0.572214, 12.682813], [6.971447, 3.530879, 12.685671], [5.507725, -0.860565, 10.615412], [10.739075, 6.115418, 10.614655], [7.257723, 1.464034, 10.629208], [6.667347, 5.522202, 10.60283], [3.178575, 0.873096, 10.613698], [7.541666, -0.530127, 8.544378], [6.958191, 3.454365, 8.54597], [6.343144, 7.562056, 8.544915], [8.704554, 5.81522, 8.619199], [5.253747, 1.172223, 8.551531], [6.727067, 5.469156, 6.560675], [3.245103, 0.939306, 6.559226], [5.453113, -0.91393, 6.561872], [10.676014, 6.158858, 6.56561], [7.249663, 1.466829, 6.285054]]}}, {"cell": "Σ5(100) twist boundary with one Mg", "site": "in place of one Ag, 0.1 Å from site 1, with like sites only 2.71 Å apart, 10 neighbours at 2.69–3.03 Å and the next at 3.54", "energy_from_the_grain_eV": 0.004, "k_mesh": [4, 4, 2], "energy_eV": -754711.9489543176, "stress_GPa": [[1.0061, -0.0316, -0.0101], [-0.0316, 1.0779, -0.0363], [-0.0101, -0.0363, 0.3317]], "total_site_moment_bohr_magnetons": 0.0, "start_made_by": "relaxation in the learned potential PET-OMat", "start_angstrom": {"symbols": ["Ag", "Ag", "Ag", "Ag", "Ag", "Ag", "Ag", "Ag", "Ag", "Ag", "Ag", "Ag", "Ag", "Ag", "Ag", "Ag", "Ag", "Ag", "Ag", "Ag", "Ag", "Ag", "Ag", "Ag", "Ag", "Ag", "Ag", "Ag", "Ag", "Ag", "Ag", "Ag", "Ag", "Ag", "Ag", "Ag", "Ag", "Ag", "Ag", "Ag", "Ag", "Ag", "Ag", "Ag", "Ag", "Ag", "Ag", "Ag", "Mg", "Ag", "Ag", "Ag", "Ag", "Ag", "Ag", "Ag", "Ag", "Ag", "Ag", "Ag", "Ag", "Ag", "Ag", "Ag", "Ag", "Ag", "Ag", "Ag", "Ag", "Ag", "Ag", "Ag", "Ag", "Ag", "Ag", "Ag", "Ag", "Ag", "Ag", "Ag", "Ag", "Ag", "Ag", "Ag", "Ag", "Ag", "Ag", "Ag", "Ag", "Ag", "Ag", "Ag", "Ag", "Ag", "Ag", "Ag", "Ag", "Ag", "Ag", "Ag"], "cell": [[8.707596, -2.902532, 0.0], [2.902532, 8.707596, 0.0], [2.322026, 1.161013, 21.199068]], "positions": [[11.020774, 4.068672, 16.885722], [5.214749, 4.133259, 17.169442], [5.297178, 6.964417, 17.161908], [2.235971, 1.136951, 17.157006], [11.041151, 1.076292, 17.149843], [12.459748, 5.473903, 19.148051], [6.676112, 5.50929, 19.216256], [9.593907, 2.631462, 19.150578], [3.796198, 2.578359, 19.14275], [3.734554, 5.525648, 19.145168], [-0.006594, -0.012857, 0.015609], [8.712849, -0.014451, 0.013205], [8.708744, 2.895847, 0.031294], [5.211627, 4.047582, 21.19861], [2.888199, 5.795251, 0.016679], [1.458015, 1.4661, 2.087197], [10.180776, 1.416739, 2.084139], [10.122755, 4.362355, 2.087767], [4.331225, 4.309359, 2.068786], [7.255604, 1.43489, 2.013426], [2.891117, 2.899245, 4.335263], [2.892275, 5.859349, 4.061938], [11.674795, 5.795195, 4.068308], [8.61209, -0.03175, 4.076612], [8.718967, 2.811676, 4.083103], [4.289491, 7.365612, 14.679783], [9.566987, -0.256267, 14.943269], [9.045253, 3.77123, 14.661187], [11.36325, 2.131055, 14.672807], [4.864447, 3.183781, 14.665042], [9.278377, 1.751573, 12.686024], [2.858829, 2.957567, 12.669984], [11.023489, 4.110775, 12.61591], [4.66906, 5.271458, 12.684427], [12.764421, 6.474308, 12.686043], [11.311094, 2.081483, 10.608725], [4.930467, 3.255026, 10.608938], [4.351903, 7.310042, 10.631621], [9.563849, -0.242575, 10.600597], [8.986804, 3.815675, 10.620644], [4.634478, 5.310791, 8.530288], [1.151798, 0.585846, 8.545163], [9.234901, 1.798497, 8.55406], [2.907567, 2.949926, 8.601598], [11.04982, 4.112489, 8.553315], [9.639277, -0.305246, 6.563728], [9.023923, 3.887699, 6.555935], [2.513754, 4.928084, 6.565988], [4.866508, 3.34243, 6.521606], [4.333387, 7.26893, 6.287332], [5.214154, 1.165289, 16.88583], [11.019765, 7.037066, 17.168739], [8.197716, 1.161023, 17.161776], [8.04233, 4.039687, 17.157231], [8.138889, 6.881414, 17.15016], [6.65408, 2.571968, 19.148934], [9.576429, -0.294091, 19.214911], [6.690958, 8.435481, 19.150721], [9.602535, 5.482234, 19.142893], [6.636029, -0.279656, 19.145793], [5.802556, 2.890113, 0.016721], [5.811796, 5.790638, 0.017394], [2.899643, -0.008956, 0.029727], [11.018239, 6.951323, 21.198749], [5.78795, -0.00988, 0.017825], [7.274026, 4.371055, 2.090144], [7.277357, 7.220883, 2.088931], [4.310338, 1.456999, 2.080797], [7.227977, -1.492575, 2.074561], [4.351026, 7.239461, 2.01784], [8.697931, 5.818511, 4.343591], [5.782514, 0.073623, 4.063706], [5.867714, 2.891897, 4.069531], [5.714739, 5.758371, 4.084317], [2.904635, -0.099178, 4.081968], [7.190894, 1.561132, 14.678225], [6.664225, 5.547036, 14.941572], [3.239336, 0.871184, 14.660443], [8.45768, 7.936636, 14.672722], [10.668592, 6.085331, 14.666143], [6.375121, 7.558079, 12.686364], [8.662603, 5.857557, 12.672761], [5.215326, 1.211439, 12.613924], [7.570478, -0.531986, 12.688441], [6.958357, 3.570189, 12.681991], [5.509008, -0.818344, 10.618079], [10.739354, 6.154831, 10.619034], [7.252977, 1.506305, 10.630144], [6.65975, 5.564997, 10.59799], [3.179987, 0.914752, 10.615385], [7.546431, -0.494281, 8.55023], [6.947125, 3.503331, 8.536075], [6.34788, 7.61182, 8.556399], [8.712789, 5.857741, 8.623962], [5.254098, 1.223869, 8.543804], [6.738285, 5.55305, 6.579394], [3.250226, 0.969081, 6.55097], [5.473523, -0.859392, 6.574509], [10.680534, 6.200765, 6.554064], [7.256243, 1.491204, 6.289431]]}, "relaxed_by_dft_angstrom": {"symbols": ["Ag", "Ag", "Ag", "Ag", "Ag", "Ag", "Ag", "Ag", "Ag", "Ag", "Ag", "Ag", "Ag", "Ag", "Ag", "Ag", "Ag", "Ag", "Ag", "Ag", "Ag", "Ag", "Ag", "Ag", "Ag", "Ag", "Ag", "Ag", "Ag", "Ag", "Ag", "Ag", "Ag", "Ag", "Ag", "Ag", "Ag", "Ag", "Ag", "Ag", "Ag", "Ag", "Ag", "Ag", "Ag", "Ag", "Ag", "Ag", "Mg", "Ag", "Ag", "Ag", "Ag", "Ag", "Ag", "Ag", "Ag", "Ag", "Ag", "Ag", "Ag", "Ag", "Ag", "Ag", "Ag", "Ag", "Ag", "Ag", "Ag", "Ag", "Ag", "Ag", "Ag", "Ag", "Ag", "Ag", "Ag", "Ag", "Ag", "Ag", "Ag", "Ag", "Ag", "Ag", "Ag", "Ag", "Ag", "Ag", "Ag", "Ag", "Ag", "Ag", "Ag", "Ag", "Ag", "Ag", "Ag", "Ag", "Ag", "Ag"], "cell": [[8.707596, -2.902532, 0.0], [2.902532, 8.707596, 0.0], [2.322026, 1.161013, 21.199068]], "positions": [[11.020774, 4.068672, 16.885722], [5.214749, 4.133259, 17.169442], [5.297178, 6.964417, 17.161908], [2.235971, 1.136951, 17.157006], [11.041151, 1.076292, 17.149843], [12.459748, 5.473903, 19.148051], [6.676112, 5.50929, 19.216256], [9.593907, 2.631462, 19.150578], [3.796198, 2.578359, 19.14275], [3.734554, 5.525648, 19.145168], [-0.006594, -0.012857, 0.015609], [8.712849, -0.014451, 0.013205], [8.708744, 2.895847, 0.031294], [5.211627, 4.047582, 21.19861], [2.888199, 5.795251, 0.016679], [1.458015, 1.4661, 2.087197], [10.180776, 1.416739, 2.084139], [10.122755, 4.362355, 2.087767], [4.331225, 4.309359, 2.068786], [7.255604, 1.43489, 2.013426], [2.891117, 2.899245, 4.335263], [2.892275, 5.859349, 4.061938], [11.674795, 5.795195, 4.068308], [8.61209, -0.03175, 4.076612], [8.718967, 2.811676, 4.083103], [4.289491, 7.365612, 14.679783], [9.566987, -0.256267, 14.943269], [9.045253, 3.77123, 14.661187], [11.36325, 2.131055, 14.672807], [4.864447, 3.183781, 14.665042], [9.278377, 1.751573, 12.686024], [2.858829, 2.957567, 12.669984], [11.023489, 4.110775, 12.61591], [4.66906, 5.271458, 12.684427], [12.764421, 6.474308, 12.686043], [11.311094, 2.081483, 10.608725], [4.930467, 3.255026, 10.608938], [4.351903, 7.310042, 10.631621], [9.563849, -0.242575, 10.600597], [8.986804, 3.815675, 10.620644], [4.634478, 5.310791, 8.530288], [1.151798, 0.585846, 8.545163], [9.234901, 1.798497, 8.55406], [2.907567, 2.949926, 8.601598], [11.04982, 4.112489, 8.553315], [9.639277, -0.305246, 6.563728], [9.023923, 3.887699, 6.555935], [2.513754, 4.928084, 6.565988], [4.866508, 3.34243, 6.521606], [4.333387, 7.26893, 6.287332], [5.214154, 1.165289, 16.88583], [11.019765, 7.037066, 17.168739], [8.197716, 1.161023, 17.161776], [8.04233, 4.039687, 17.157231], [8.138889, 6.881414, 17.15016], [6.65408, 2.571968, 19.148934], [9.576429, -0.294091, 19.214911], [6.690958, 8.435481, 19.150721], [9.602535, 5.482234, 19.142893], [6.636029, -0.279656, 19.145793], [5.802556, 2.890113, 0.016721], [5.811796, 5.790638, 0.017394], [2.899643, -0.008956, 0.029727], [11.018239, 6.951323, 21.198749], [5.78795, -0.00988, 0.017825], [7.274026, 4.371055, 2.090144], [7.277357, 7.220883, 2.088931], [4.310338, 1.456999, 2.080797], [7.227977, -1.492575, 2.074561], [4.351026, 7.239461, 2.01784], [8.697931, 5.818511, 4.343591], [5.782514, 0.073623, 4.063706], [5.867714, 2.891897, 4.069531], [5.714739, 5.758371, 4.084317], [2.904635, -0.099178, 4.081968], [7.190894, 1.561132, 14.678225], [6.664225, 5.547036, 14.941572], [3.239336, 0.871184, 14.660443], [8.45768, 7.936636, 14.672722], [10.668592, 6.085331, 14.666143], [6.375121, 7.558079, 12.686364], [8.662603, 5.857557, 12.672761], [5.215326, 1.211439, 12.613924], [7.570478, -0.531986, 12.688441], [6.958357, 3.570189, 12.681991], [5.509008, -0.818344, 10.618079], [10.739354, 6.154831, 10.619034], [7.252977, 1.506305, 10.630144], [6.65975, 5.564997, 10.59799], [3.179987, 0.914752, 10.615385], [7.546431, -0.494281, 8.55023], [6.947125, 3.503331, 8.536075], [6.34788, 7.61182, 8.556399], [8.712789, 5.857741, 8.623962], [5.254098, 1.223869, 8.543804], [6.738285, 5.55305, 6.579394], [3.250226, 0.969081, 6.55097], [5.473523, -0.859392, 6.574509], [10.680534, 6.200765, 6.554064], [7.256243, 1.491204, 6.289431]]}}, {"cell": "Σ5(100) twist boundary with one Mg", "site": "interstitial, 11 neighbours at 2.59–3.32 Å and the next at 4.00", "energy_from_the_grain_eV": 0.52, "k_mesh": [4, 4, 2], "energy_eV": -762315.3410460465, "stress_GPa": [[-0.2948, -0.0751, -0.1662], [-0.0751, -0.0261, -0.0462], [-0.1662, -0.0462, -0.4415]], "total_site_moment_bohr_magnetons": 0.0, "start_made_by": "relaxation in the learned potential PET-OMat", "start_angstrom": {"symbols": ["Ag", "Ag", "Ag", "Ag", "Ag", "Ag", "Ag", "Ag", "Ag", "Ag", "Ag", "Ag", "Ag", "Ag", "Ag", "Ag", "Ag", "Ag", "Ag", "Ag", "Ag", "Ag", "Ag", "Ag", "Ag", "Ag", "Ag", "Ag", "Ag", "Ag", "Ag", "Ag", "Ag", "Ag", "Ag", "Ag", "Ag", "Ag", "Ag", "Ag", "Ag", "Ag", "Ag", "Ag", "Ag", "Ag", "Ag", "Ag", "Ag", "Ag", "Ag", "Ag", "Ag", "Ag", "Ag", "Ag", "Ag", "Ag", "Ag", "Ag", "Ag", "Ag", "Ag", "Ag", "Ag", "Ag", "Ag", "Ag", "Ag", "Ag", "Ag", "Ag", "Ag", "Ag", "Ag", "Ag", "Ag", "Ag", "Ag", "Ag", "Ag", "Ag", "Ag", "Ag", "Ag", "Ag", "Ag", "Ag", "Ag", "Ag", "Ag", "Ag", "Ag", "Ag", "Ag", "Ag", "Ag", "Ag", "Ag", "Ag", "Mg"], "cell": [[8.707596, -2.902532, 0.0], [2.902532, 8.707596, 0.0], [2.322026, 1.161013, 21.199068]], "positions": [[10.988331, 3.773149, 16.830522], [5.489617, 4.205354, 17.19846], [5.248888, 7.001206, 17.110306], [2.97459, 1.130788, 17.349289], [11.444863, 0.963455, 17.099456], [12.766457, 5.579582, 19.249739], [6.840753, 5.627909, 19.300178], [9.827739, 2.734019, 19.186217], [4.111924, 2.723205, 19.29476], [3.935398, 5.606813, 19.189228], [0.194919, 0.164169, 0.059324], [8.919183, 0.101117, 0.028025], [8.916953, 3.030642, 0.037836], [5.468648, 4.162767, 21.28225], [3.092876, 5.881723, 0.125664], [1.679549, 1.569225, 2.110267], [10.395758, 1.527469, 2.090318], [10.361233, 4.499654, 2.128016], [4.583741, 4.409724, 2.125845], [7.460394, 1.566299, 2.047689], [3.034106, 2.946868, 4.297835], [3.127601, 5.93533, 4.072309], [11.918362, 5.9561, 4.195643], [8.848882, 0.138887, 4.058447], [8.982223, 2.917241, 4.081216], [4.073974, 7.138552, 14.615419], [9.476768, -0.339484, 14.72845], [8.7654, 3.613957, 14.607184], [11.073821, 1.979243, 14.588193], [4.612689, 3.047825, 14.804914], [9.051036, 1.621617, 12.586432], [2.688487, 2.801617, 12.62906], [10.785037, 3.982858, 12.582301], [4.448277, 5.099231, 12.669713], [12.524407, 6.308163, 12.650512], [11.10504, 1.940893, 10.595682], [4.712432, 3.099826, 10.58036], [4.132121, 7.152406, 10.61178], [9.346208, -0.396928, 10.582546], [8.757487, 3.676706, 10.581266], [4.398661, 5.162273, 8.508255], [0.935688, 0.440418, 8.572646], [9.058625, 1.645526, 8.548417], [2.688311, 2.833386, 8.594093], [10.843258, 3.953292, 8.535553], [9.403457, -0.469244, 6.596301], [8.793524, 3.767533, 6.606391], [2.295764, 4.804547, 6.443128], [4.693433, 3.112126, 6.560873], [4.235625, 7.184999, 6.346035], [5.65833, 1.400919, 17.044192], [10.358081, 8.041551, 16.552447], [8.759441, 1.719814, 16.819016], [8.252499, 4.441999, 17.158219], [7.947873, 7.174906, 17.280297], [6.996639, 2.719653, 19.17015], [9.720871, -0.249739, 18.986225], [6.938183, 8.509212, 19.462225], [9.932463, 5.705919, 19.007668], [6.872532, -0.143363, 19.216991], [6.056401, 3.00837, 0.023745], [6.091571, 5.852275, 0.086666], [3.203679, 0.133022, 0.122846], [11.271863, 7.073454, 21.199487], [6.074252, 0.085225, 0.01932], [7.505783, 4.453033, 2.123691], [7.543641, 7.331343, 2.082208], [4.592223, 1.59338, 2.147178], [7.472041, -1.380271, 2.12702], [4.557764, 7.380342, 2.032486], [8.843729, 5.845086, 4.308708], [6.028032, 0.131047, 4.096264], [6.121219, 3.061855, 4.21157], [5.953559, 5.954655, 4.038093], [3.171884, 0.021173, 4.054737], [7.017022, 1.386245, 14.598208], [6.503988, 5.462443, 14.867816], [2.941425, 0.69407, 14.662841], [8.1767, 7.81071, 14.628611], [10.361225, 5.919372, 14.685636], [6.147372, 7.419442, 12.638103], [8.424489, 5.701021, 12.62698], [4.975896, 1.090205, 12.624871], [7.329499, -0.700916, 12.651888], [6.697992, 3.414001, 12.664185], [5.282245, -0.958344, 10.60569], [10.506698, 6.008289, 10.589481], [7.021422, 1.345946, 10.608739], [6.428524, 5.411972, 10.570813], [2.967087, 0.767994, 10.590706], [7.30494, -0.643953, 8.521627], [6.736303, 3.341162, 8.563225], [6.149985, 7.449786, 8.539273], [8.487319, 5.744136, 8.593614], [5.036102, 1.042189, 8.525446], [6.493451, 5.33015, 6.579646], [2.984109, 0.855177, 6.591343], [5.19898, -1.0109, 6.44983], [10.510061, 6.020982, 6.564438], [7.146303, 1.382156, 6.357149], [12.20043, 6.209087, 16.633546]]}, "relaxed_by_dft_angstrom": {"symbols": ["Ag", "Ag", "Ag", "Ag", "Ag", "Ag", "Ag", "Ag", "Ag", "Ag", "Ag", "Ag", "Ag", "Ag", "Ag", "Ag", "Ag", "Ag", "Ag", "Ag", "Ag", "Ag", "Ag", "Ag", "Ag", "Ag", "Ag", "Ag", "Ag", "Ag", "Ag", "Ag", "Ag", "Ag", "Ag", "Ag", "Ag", "Ag", "Ag", "Ag", "Ag", "Ag", "Ag", "Ag", "Ag", "Ag", "Ag", "Ag", "Ag", "Ag", "Ag", "Ag", "Ag", "Ag", "Ag", "Ag", "Ag", "Ag", "Ag", "Ag", "Ag", "Ag", "Ag", "Ag", "Ag", "Ag", "Ag", "Ag", "Ag", "Ag", "Ag", "Ag", "Ag", "Ag", "Ag", "Ag", "Ag", "Ag", "Ag", "Ag", "Ag", "Ag", "Ag", "Ag", "Ag", "Ag", "Ag", "Ag", "Ag", "Ag", "Ag", "Ag", "Ag", "Ag", "Ag", "Ag", "Ag", "Ag", "Ag", "Ag", "Mg"], "cell": [[8.707596, -2.902532, 0.0], [2.902532, 8.707596, 0.0], [2.322026, 1.161013, 21.199068]], "positions": [[10.988331, 3.773149, 16.830522], [5.489617, 4.205354, 17.19846], [5.248888, 7.001206, 17.110306], [2.97459, 1.130788, 17.349289], [11.444863, 0.963455, 17.099456], [12.766457, 5.579582, 19.249739], [6.840753, 5.627909, 19.300178], [9.827739, 2.734019, 19.186217], [4.111924, 2.723205, 19.29476], [3.935398, 5.606813, 19.189228], [0.194919, 0.164169, 0.059324], [8.919183, 0.101117, 0.028025], [8.916953, 3.030642, 0.037836], [5.468648, 4.162767, 21.28225], [3.092876, 5.881723, 0.125664], [1.679549, 1.569225, 2.110267], [10.395758, 1.527469, 2.090318], [10.361233, 4.499654, 2.128016], [4.583741, 4.409724, 2.125845], [7.460394, 1.566299, 2.047689], [3.034106, 2.946868, 4.297835], [3.127601, 5.93533, 4.072309], [11.918362, 5.9561, 4.195643], [8.848882, 0.138887, 4.058447], [8.982223, 2.917241, 4.081216], [4.073974, 7.138552, 14.615419], [9.476768, -0.339484, 14.72845], [8.7654, 3.613957, 14.607184], [11.073821, 1.979243, 14.588193], [4.612689, 3.047825, 14.804914], [9.051036, 1.621617, 12.586432], [2.688487, 2.801617, 12.62906], [10.785037, 3.982858, 12.582301], [4.448277, 5.099231, 12.669713], [12.524407, 6.308163, 12.650512], [11.10504, 1.940893, 10.595682], [4.712432, 3.099826, 10.58036], [4.132121, 7.152406, 10.61178], [9.346208, -0.396928, 10.582546], [8.757487, 3.676706, 10.581266], [4.398661, 5.162273, 8.508255], [0.935688, 0.440418, 8.572646], [9.058625, 1.645526, 8.548417], [2.688311, 2.833386, 8.594093], [10.843258, 3.953292, 8.535553], [9.403457, -0.469244, 6.596301], [8.793524, 3.767533, 6.606391], [2.295764, 4.804547, 6.443128], [4.693433, 3.112126, 6.560873], [4.235625, 7.184999, 6.346035], [5.65833, 1.400919, 17.044192], [10.358081, 8.041551, 16.552447], [8.759441, 1.719814, 16.819016], [8.252499, 4.441999, 17.158219], [7.947873, 7.174906, 17.280297], [6.996639, 2.719653, 19.17015], [9.720871, -0.249739, 18.986225], [6.938183, 8.509212, 19.462225], [9.932463, 5.705919, 19.007668], [6.872532, -0.143363, 19.216991], [6.056401, 3.00837, 0.023745], [6.091571, 5.852275, 0.086666], [3.203679, 0.133022, 0.122846], [11.271863, 7.073454, 21.199487], [6.074252, 0.085225, 0.01932], [7.505783, 4.453033, 2.123691], [7.543641, 7.331343, 2.082208], [4.592223, 1.59338, 2.147178], [7.472041, -1.380271, 2.12702], [4.557764, 7.380342, 2.032486], [8.843729, 5.845086, 4.308708], [6.028032, 0.131047, 4.096264], [6.121219, 3.061855, 4.21157], [5.953559, 5.954655, 4.038093], [3.171884, 0.021173, 4.054737], [7.017022, 1.386245, 14.598208], [6.503988, 5.462443, 14.867816], [2.941425, 0.69407, 14.662841], [8.1767, 7.81071, 14.628611], [10.361225, 5.919372, 14.685636], [6.147372, 7.419442, 12.638103], [8.424489, 5.701021, 12.62698], [4.975896, 1.090205, 12.624871], [7.329499, -0.700916, 12.651888], [6.697992, 3.414001, 12.664185], [5.282245, -0.958344, 10.60569], [10.506698, 6.008289, 10.589481], [7.021422, 1.345946, 10.608739], [6.428524, 5.411972, 10.570813], [2.967087, 0.767994, 10.590706], [7.30494, -0.643953, 8.521627], [6.736303, 3.341162, 8.563225], [6.149985, 7.449786, 8.539273], [8.487319, 5.744136, 8.593614], [5.036102, 1.042189, 8.525446], [6.493451, 5.33015, 6.579646], [2.984109, 0.855177, 6.591343], [5.19898, -1.0109, 6.44983], [10.510061, 6.020982, 6.564438], [7.146303, 1.382156, 6.357149], [12.20043, 6.209087, 16.633546]]}}], "run_times": ["r²SCAN equation of state in the DFT code (1 atoms): 14 s on 16 vCPUs (Intel Xeon).", "vibrations with the learned potential PET-OMat (108 atoms): 63 s on 16 vCPUs (Intel Xeon).", "search for sites, and vibrations, with the learned potential PET-OMat, 4 runs (88 to 108 atoms): 78 to 201 s each on 16 vCPUs (AMD EPYC, Intel Xeon).", "r²SCAN relaxation, 16 runs (88 to 108 atoms): 112 to 463 s each on 16 vCPUs (AMD EPYC, Intel Xeon).", "search for the boundary's structure with the learned potential PET-OMat, 3 runs (88 to 100 atoms): 48 to 56 s each on 16 vCPUs (Intel Xeon)."]}